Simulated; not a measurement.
{"series": "On fluorides and fluorinated surfaces, a metal atom takes 2 OCH₃ in exchange for the surface's halide", "what_changes": "the surface", "about": "These values are gathered from the members' own records, and the series may have further members that aren't given here. A pair of members is compared in the methods that have both. The methods disagree on it if two put it in opposite orders, each by more than any stated margin, and it's otherwise too close to tell if one is within that margin. Signs are counted likewise. A percentage is null where the mean size is within the margin. Agreement between methods doesn't show that they're right.", "quantities": [{"quantity": "the energy to take up the last ligand from its acid, in eV", "methods_and_checks": ["A model of a step in thermal atomic layer etching. Materials and reagents are varied systematically, so this pair needn't be a known or workable etch. Each value is the energy of its equation's right side less the left, so a large positive one is a very unfavourable step. What isn't in square brackets is a gas. Each gas is the one written molecule, though some would condense or form dimers, as those of Al and Ga do strongly. Plane-wave PAW DFT, with no zero-point terms. Learned potentials proposed the structures, r²SCAN+rVV10 converged them, and any other method is a single point on those. RPBE has no dispersion term, so can put a state that dispersion binds, as it does a large adsorbed molecule, far too high. This sort missed our check against the temperatures at which chlorosilanes and TiCl₄ begin to etch fluoride powders, which tests only an order. Over 17 cases, the energy of an atom's whole removal from one flat face in r²SCAN+rVV10 put 28 of 38 like pairs (74%) in the measured order, where the mark was 75% and chance gives 50%. Those cases rest on seven slabs, and no other ligand or sort of surface was tested. With two or more ligands on the atom, one search alone can miss a far lower form. "], "members": [{"member": "AlN(0001), with three F for every four top Al atoms", "note": "[Al with 1 OCH₃] + CH₃OH → [Al with 2 OCH₃] + HF. With 1 OCH₃, 6 of the surface's own F have gone to new sites, and that state's energy includes this, on which the methods can differ much. With 2 OCH₃, 4 of the surface's own F have gone to new sites, and that state's energy includes this, on which the methods can differ much. By a learned potential, the surface with 2 OCH₃ on its Al atom and 2 F fewer is metastable by about 0.3 eV. Its own record lists a doubt.", "r²SCAN+rVV10": -0.03, "HSE06-D3(BJ)": -0.1, "rev-vdW-DF2": -0.08, "RPBE": 0.34, "ωB97M-V": -0.14}, {"member": "BaF₂(111)", "note": "[Ba with 1 OCH₃] + CH₃OH → [Ba with 2 OCH₃] + HF.", "r²SCAN+rVV10": 0.88, "HSE06-D3(BJ)": 0.81, "rev-vdW-DF2": 0.85, "RPBE": 1.09, "ωB97M-V": 0.88}, {"member": "CaF₂(111)", "note": "[Ca with 1 OCH₃] + CH₃OH → [Ca with 2 OCH₃] + HF.", "r²SCAN+rVV10": 0.81, "HSE06-D3(BJ)": 0.7, "rev-vdW-DF2": 0.75, "RPBE": 0.93, "ωB97M-V": 0.78}, {"member": "CdF₂(111)", "note": "[Cd with 1 OCH₃] + CH₃OH → [Cd with 2 OCH₃] + HF. By a learned potential, the surface with 2 OCH₃ on its Cd atom and 2 F fewer is metastable by about 0.8 eV.", "r²SCAN+rVV10": 0.33, "HSE06-D3(BJ)": 0.27, "rev-vdW-DF2": 0.23, "RPBE": 0.49, "ωB97M-V": 0.33}, {"member": "GaF₃(01-12) at its fivefold site", "note": "[Ga with 1 OCH₃] + CH₃OH → [Ga with 2 OCH₃] + HF. By a learned potential, the surface with 2 OCH₃ on its Ga atom and 2 F fewer is metastable by about 0.3 eV.", "r²SCAN+rVV10": 0.24, "rev-vdW-DF2": 0.24, "RPBE": 0.73, "ωB97M-V": 0.19}, {"member": "GaF₃(01-12) at its sixfold site", "note": "[Ga with 1 OCH₃] + CH₃OH → [Ga with 2 OCH₃] + HF. By a learned potential, the surface with 1 OCH₃ on its Ga atom and 1 F fewer is metastable by about 0.9 eV.", "r²SCAN+rVV10": -0.03, "HSE06-D3(BJ)": -0.03, "rev-vdW-DF2": -0.06, "RPBE": 0.37, "ωB97M-V": -0.09}, {"member": "GaF₃(01-12) with one added GaF₃ unit", "note": "[Ga with 1 OCH₃] + CH₃OH → [Ga with 2 OCH₃] + HF. By a learned potential, the surface with 1 OCH₃ on its Ga atom and 1 F fewer is metastable by about 0.3 eV.", "r²SCAN+rVV10": -0.18, "HSE06-D3(BJ)": -0.22, "rev-vdW-DF2": -0.22, "RPBE": 0.1, "ωB97M-V": -0.23}, {"member": "GaN(0001), with three F for every four top Ga atoms", "note": "[Ga with 1 OCH₃] + CH₃OH → [Ga with 2 OCH₃] + HF. With 1 OCH₃, 1 of the surface's own F has gone to a new site, and that state's energy includes this, on which the methods can differ much. With 2 OCH₃, 1 of the surface's own F has gone to a new site, and that state's energy includes this, on which the methods can differ much. Its own record lists a doubt.", "r²SCAN+rVV10": -0.16, "HSE06-D3(BJ)": -0.23, "rev-vdW-DF2": -0.21, "ωB97M-V": -0.19}, {"member": "HfF₄(-111)", "note": "[Hf with 1 OCH₃] + CH₃OH → [Hf with 2 OCH₃] + HF. This slab ends otherwise than ZrF₄'s of the same face, with two terminal F on the site for one, so their difference isn't the element's.", "r²SCAN+rVV10": 0.22, "HSE06-D3(BJ)": 0.24, "rev-vdW-DF2": 0.23, "RPBE": 0.64, "ωB97M-V": 0.22}, {"member": "HfF₄(100)", "note": "[Hf with 1 OCH₃] + CH₃OH → [Hf with 2 OCH₃] + HF.", "r²SCAN+rVV10": 0.24, "HSE06-D3(BJ)": 0.23, "rev-vdW-DF2": 0.22, "RPBE": 0.53, "ωB97M-V": 0.21}, {"member": "HfF₄(100) with one added HfF₄ unit", "note": "[Hf with 1 OCH₃] + CH₃OH → [Hf with 2 OCH₃] + HF. It starts from a rebuilt surface, 0.09 eV below the prepared one in r²SCAN+rVV10, in which the Hf atom has 6 F as neighbours. HSE06-D3(BJ), rev-vdW-DF2 and above all RPBE put the prepared surface below the rebuilt one, which shifts their values wherever only one side is rebuilt.", "r²SCAN+rVV10": 0.14, "HSE06-D3(BJ)": 0.09, "rev-vdW-DF2": 0.11, "ωB97M-V": 0.12}, {"member": "InF₃(01-12)", "note": "[In with 1 OCH₃] + CH₃OH → [In with 2 OCH₃] + HF.", "r²SCAN+rVV10": 0.23, "HSE06-D3(BJ)": 0.21, "rev-vdW-DF2": 0.16, "RPBE": 0.52, "ωB97M-V": 0.19}, {"member": "LaF₃(0001)", "note": "[La with 1 OCH₃] + CH₃OH → [La with 2 OCH₃] + HF.", "r²SCAN+rVV10": 0.53, "HSE06-D3(BJ)": 0.45, "rev-vdW-DF2": 0.48, "RPBE": 0.76, "ωB97M-V": 0.51}, {"member": "MgF₂(110)", "note": "[Mg with 1 OCH₃] + CH₃OH → [Mg with 2 OCH₃] + HF.", "r²SCAN+rVV10": 0.7, "HSE06-D3(BJ)": 0.64, "rev-vdW-DF2": 0.68, "RPBE": 1.04, "ωB97M-V": 0.66}, {"member": "NiF₂(110)", "note": "[Ni with 1 OCH₃] + CH₃OH → [Ni with 2 OCH₃] + HF. HSE06-D3(BJ) is less sure here.", "r²SCAN+rVV10": 0.02, "HSE06-D3(BJ)": 0.11, "rev-vdW-DF2": -0.11, "ωB97M-V": 0.05}, {"member": "ScF₃(100) at its fivefold site", "note": "[Sc with 1 OCH₃] + CH₃OH → [Sc with 2 OCH₃] + HF. Its own record lists a doubt.", "r²SCAN+rVV10": 0.54, "HSE06-D3(BJ)": 0.57, "rev-vdW-DF2": 0.54, "RPBE": 0.92, "ωB97M-V": 0.56}, {"member": "ScF₃(100) at its sixfold site", "note": "[Sc with 1 OCH₃] + CH₃OH → [Sc with 2 OCH₃] + HF. Its own record lists a doubt.", "r²SCAN+rVV10": 0.5, "HSE06-D3(BJ)": 0.47, "rev-vdW-DF2": 0.47, "RPBE": 0.76, "ωB97M-V": 0.51}, {"member": "SnF₄(001)", "note": "[Sn with 1 OCH₃] + CH₃OH → [Sn with 2 OCH₃] + HF.", "r²SCAN+rVV10": 0.18, "HSE06-D3(BJ)": 0.2, "rev-vdW-DF2": 0.05, "RPBE": 0.4, "ωB97M-V": 0.12}, {"member": "SrF₂(111)", "note": "[Sr with 1 OCH₃] + CH₃OH → [Sr with 2 OCH₃] + HF.", "r²SCAN+rVV10": 0.87, "HSE06-D3(BJ)": 0.8, "rev-vdW-DF2": 0.84, "RPBE": 1.08, "ωB97M-V": 0.87}, {"member": "YF₃(010)", "note": "[Y with 1 OCH₃] + CH₃OH → [Y with 2 OCH₃] + HF.", "r²SCAN+rVV10": 0.52, "HSE06-D3(BJ)": 0.46, "rev-vdW-DF2": 0.49, "RPBE": 0.81, "ωB97M-V": 0.49}, {"member": "ZnF₂(110)", "note": "[Zn with 1 OCH₃] + CH₃OH → [Zn with 2 OCH₃] + HF.", "r²SCAN+rVV10": 0.15, "HSE06-D3(BJ)": 0.18, "rev-vdW-DF2": 0.09, "RPBE": 0.48}, {"member": "ZnF₂(110) with one added ZnF₂ unit", "note": "[Zn with 1 OCH₃] + CH₃OH → [Zn with 2 OCH₃] + HF.", "r²SCAN+rVV10": 0.16, "HSE06-D3(BJ)": 0.15, "rev-vdW-DF2": 0.11, "RPBE": 0.46, "ωB97M-V": 0.17}, {"member": "amorphous AlOF", "note": "[Al with 1 OCH₃] + CH₃OH → [Al with 2 OCH₃] + HF. It starts from a rebuilt surface, 0.21 eV below the prepared one in r²SCAN+rVV10, in which the Al atom has 4 F and 2 O as neighbours. An O and an F have also traded sites about 5 Å from that atom, which gives 0.05 eV of that gain. With 2 OCH₃, 1 of the surface's own O has changed site. That state's energy includes this, on which the methods can differ much. Its own record lists a doubt.", "r²SCAN+rVV10": 0.24, "HSE06-D3(BJ)": 0.18, "rev-vdW-DF2": 0.04, "RPBE": 0.16, "ωB97M-V": 0.17}, {"member": "amorphous Al₂O₃ with 7.2 F per nm²", "note": "[Al with 1 OCH₃] + CH₃OH → [Al with 2 OCH₃] + HF. With 2 OCH₃, the Al atom has moved 2.9 Å from its site. The whole face can rebuild to a lower form. Its own record lists a doubt.", "r²SCAN+rVV10": 0.4, "HSE06-D3(BJ)": 0.42, "rev-vdW-DF2": 0.15, "RPBE": -0.06, "ωB97M-V": 0.23}, {"member": "amorphous HfF₄", "note": "[Hf with 1 OCH₃] + CH₃OH → [Hf with 2 OCH₃] + HF. Its own record lists a doubt.", "r²SCAN+rVV10": 0.07, "HSE06-D3(BJ)": 0.07, "rev-vdW-DF2": 0.05, "RPBE": 0.41, "ωB97M-V": 0.05}, {"member": "amorphous HfO₂ with 6.7 F per nm²", "note": "[Hf with 1 OCH₃] + CH₃OH → [Hf with 2 OCH₃] + HF. It starts from a rebuilt surface, 0.21 eV below the prepared one in r²SCAN+rVV10, in which the Hf atom has 5 F and 1 O as neighbours. An O and an F beside that atom have traded sites. The whole face can rebuild to a lower form. Its own record lists a doubt.", "r²SCAN+rVV10": 0.18, "HSE06-D3(BJ)": 0.14, "rev-vdW-DF2": 0.18, "RPBE": 0.55}, {"member": "amorphous ZrF₄", "note": "[Zr with 1 OCH₃] + CH₃OH → [Zr with 2 OCH₃] + HF. Its own record lists a doubt.", "r²SCAN+rVV10": 0.22, "HSE06-D3(BJ)": 0.12, "rev-vdW-DF2": 0.17, "RPBE": 0.5, "ωB97M-V": 0.22}, {"member": "fluorinated bixbyite In₂O₃(111), with 3.4 F per nm²", "note": "[In with 1 OCH₃] + CH₃OH → [In with 2 OCH₃] + HF.", "r²SCAN+rVV10": 0.14, "HSE06-D3(BJ)": 0.08, "rev-vdW-DF2": 0.08, "RPBE": 0.4, "ωB97M-V": 0.11}, {"member": "fluorinated bixbyite Y₂O₃(111), with 3.1 F per nm²", "note": "[Y with 1 OCH₃] + CH₃OH → [Y with 2 OCH₃] + HF.", "r²SCAN+rVV10": 0.57, "HSE06-D3(BJ)": 0.48, "rev-vdW-DF2": 0.52, "RPBE": 0.79, "ωB97M-V": 0.52}, {"member": "fluorinated monoclinic HfO₂(-111), with 18.3 F per nm²", "note": "[Hf with 1 OCH₃] + CH₃OH → [Hf with 2 OCH₃] + HF. It starts from a rebuilt surface, 1.19 eV below the prepared one in r²SCAN+rVV10, in which the Hf atom has already come out onto the surface, 6.3 Å from its site, and has 6 F as neighbours. An O and an F have also traded sites 8 Å from that atom, which gives 0.2 eV of that gain. With 1 OCH₃, 1 of the surface's own O has changed site. That state's energy includes this, on which the methods can differ much. With 1 OCH₃, the Hf atom has moved 6.5 Å from its place in the rebuilt surface. With 2 OCH₃, 1 of the surface's own O has changed site. That state's energy includes this, on which the methods can differ much. With 2 OCH₃, the Hf atom has moved 6.6 Å from its place in the rebuilt surface. The whole face can rebuild to a lower form. Its own record lists a doubt.", "r²SCAN+rVV10": -0.03, "HSE06-D3(BJ)": -0.1, "rev-vdW-DF2": -0.05, "RPBE": 0.28, "ωB97M-V": -0.09}, {"member": "fluorinated monoclinic ZrO₂(-111), with 18.0 F per nm²", "note": "[Zr with 1 OCH₃] + CH₃OH → [Zr with 2 OCH₃] + HF. It starts from a rebuilt surface, 0.85 eV below the prepared one in r²SCAN+rVV10, in which the Zr atom has already come out onto the surface, 6.4 Å from its site, and has 6 F as neighbours. An O and an F have also traded sites 8 Å from that atom, which gives 0.2 eV of that gain. With 1 OCH₃, 1 of the surface's own O has changed site. That state's energy includes this, on which the methods can differ much. With 1 OCH₃, the Zr atom has sunk back towards the slab, which undoes part of the rebuilding. With 2 OCH₃, 1 of the surface's own O has changed site. That state's energy includes this, on which the methods can differ much. With 2 OCH₃, the Zr atom has sunk back towards the slab, which undoes part of the rebuilding. The whole face can rebuild to a lower form. Its own record lists a doubt.", "r²SCAN+rVV10": -0.01, "HSE06-D3(BJ)": -0.08, "rev-vdW-DF2": -0.02, "RPBE": 0.5, "ωB97M-V": -0.07}, {"member": "fluorinated rutile SnO₂(110), with 9.3 F per nm²", "note": "[Sn with 1 OCH₃] + CH₃OH → [Sn with 2 OCH₃] + HF. With 2 OCH₃, 1 of the surface's own O has changed site. That state's energy includes this, on which the methods can differ much. By a learned potential, the surface with 2 OCH₃ on its Sn atom and 2 F fewer is metastable by about 2.0 eV. RPBE and rev-vdW-DF2 are less sure here. Its own record lists a doubt.", "r²SCAN+rVV10": 1.57, "HSE06-D3(BJ)": 1.59, "rev-vdW-DF2": 1.49, "RPBE": 2.13}, {"member": "fluorinated wurtzite ZnO(10-10), with 11.9 F per nm²", "note": "[Zn with 1 OCH₃] + CH₃OH → [Zn with 2 OCH₃] + HF. The whole face can rebuild to a lower form.", "r²SCAN+rVV10": 0.06, "HSE06-D3(BJ)": 0.1, "rev-vdW-DF2": 0.1, "RPBE": 0.68, "ωB97M-V": 0.05}, {"member": "fluorinated α-Al₂O₃(0001), with 10.2 F per nm²", "note": "[Al with 1 OCH₃] + CH₃OH → [Al with 2 OCH₃] + HF. It starts from a rebuilt surface, 0.97 eV below the prepared one in r²SCAN+rVV10, in which the Al atom has moved 5.5 Å and has 3 F and 3 O as neighbours. Its own record lists a doubt.", "HSE06-D3(BJ)": -0.21, "rev-vdW-DF2": -0.15, "RPBE": 0.17, "ωB97M-V": -0.19}, {"member": "fluorinated α-Al₂O₃(0001), with 15.3 F per nm²", "note": "[Al with 1 OCH₃] + CH₃OH → [Al with 2 OCH₃] + HF. Its own record lists a doubt.", "r²SCAN+rVV10": 0.3, "HSE06-D3(BJ)": 0.23, "rev-vdW-DF2": 0.28, "RPBE": 0.72, "ωB97M-V": 0.21}, {"member": "fluorinated β-Ga₂O₃(010), with 11.6 F per nm²", "note": "[Ga with 1 OCH₃] + CH₃OH → [Ga with 2 OCH₃] + HF. The whole face can rebuild to a lower form.", "r²SCAN+rVV10": -0.07, "HSE06-D3(BJ)": -0.11, "rev-vdW-DF2": -0.11, "RPBE": 0.25, "ωB97M-V": -0.12}, {"member": "β-PbF₂(111)", "note": "[Pb with 1 OCH₃] + CH₃OH → [Pb with 2 OCH₃] + HF. With 1 OCH₃, 1 of the surface's own F has gone to a new site, and that state's energy includes this, on which the methods can differ much. With 2 OCH₃, 1 of the surface's own F has gone to a new site, and that state's energy includes this, on which the methods can differ much. With a first anionic ligand this site rebuilds locally, which in three cases gained only 0.1 to 0.2 eV in r²SCAN+rVV10. The other methods probably differ mostly over that, and not over the exchange. The vacancy rebuilds likewise. The whole face can rebuild to a lower form. Its own record lists a doubt.", "r²SCAN+rVV10": 0.66, "HSE06-D3(BJ)": 0.57, "rev-vdW-DF2": 0.6, "RPBE": 0.81, "ωB97M-V": 0.66}, {"member": "β-ZrF₄(-111)", "note": "[Zr with 1 OCH₃] + CH₃OH → [Zr with 2 OCH₃] + HF.", "r²SCAN+rVV10": 0.29, "HSE06-D3(BJ)": 0.3, "rev-vdW-DF2": 0.3, "RPBE": 0.75, "ωB97M-V": 0.28}, {"member": "β-ZrF₄(100)", "note": "[Zr with 1 OCH₃] + CH₃OH → [Zr with 2 OCH₃] + HF.", "r²SCAN+rVV10": 0.28, "HSE06-D3(BJ)": 0.27, "RPBE": 0.57, "ωB97M-V": 0.27}, {"member": "β-ZrF₄(100) with one added ZrF₄ unit", "note": "[Zr with 1 OCH₃] + CH₃OH → [Zr with 2 OCH₃] + HF. It starts from a rebuilt surface, 0.06 eV below the prepared one in r²SCAN+rVV10, in which the Zr atom has 6 F as neighbours. HSE06-D3(BJ), rev-vdW-DF2 and above all RPBE put the prepared surface below the rebuilt one, which shifts their values wherever only one side is rebuilt.", "r²SCAN+rVV10": 0.12, "HSE06-D3(BJ)": 0.07, "rev-vdW-DF2": 0.09, "RPBE": 0.27, "ωB97M-V": 0.11}]}, {"quantity": "the energy to take up the last ligand from another reagent, in eV", "methods_and_checks": ["A model of a step in thermal atomic layer etching. Materials and reagents are varied systematically, so this pair needn't be a known or workable etch. Each value is the energy of its equation's right side less the left, so a large positive one is a very unfavourable step. What isn't in square brackets is a gas. Each gas is the one written molecule, though some would condense or form dimers, as those of Al and Ga do strongly. Plane-wave PAW DFT, with no zero-point terms. Learned potentials proposed the structures, r²SCAN+rVV10 converged them, and any other method is a single point on those. RPBE has no dispersion term, so can put a state that dispersion binds, as it does a large adsorbed molecule, far too high. This sort missed our check against the temperatures at which chlorosilanes and TiCl₄ begin to etch fluoride powders, which tests only an order. Over 17 cases, the energy of an atom's whole removal from one flat face in r²SCAN+rVV10 put 28 of 38 like pairs (74%) in the measured order, where the mark was 75% and chance gives 50%. Those cases rest on seven slabs, and no other ligand or sort of surface was tested. With two or more ligands on the atom, one search alone can miss a far lower form. "], "members": [{"member": "AlN(0001), with three F for every four top Al atoms", "note": "[Al with 1 OCH₃] + Si(CH₃)₃(OCH₃) → [Al with 2 OCH₃] + SiF(CH₃)₃. With 1 OCH₃, 6 of the surface's own F have gone to new sites, and that state's energy includes this, on which the methods can differ much. With 2 OCH₃, 4 of the surface's own F have gone to new sites, and that state's energy includes this, on which the methods can differ much. By a learned potential, the surface with 2 OCH₃ on its Al atom and 2 F fewer is metastable by about 0.3 eV. Its own record lists a doubt.", "r²SCAN+rVV10": -0.58, "HSE06-D3(BJ)": -0.61, "rev-vdW-DF2": -0.58, "RPBE": -0.27, "ωB97M-V": -0.65}, {"member": "BaF₂(111)", "note": "[Ba with 1 OCH₃] + Si(CH₃)₃(OCH₃) → [Ba with 2 OCH₃] + SiF(CH₃)₃.", "r²SCAN+rVV10": 0.33, "HSE06-D3(BJ)": 0.3, "rev-vdW-DF2": 0.35, "RPBE": 0.47}, {"member": "CaF₂(111)", "note": "[Ca with 1 OCH₃] + Si(CH₃)₃(OCH₃) → [Ca with 2 OCH₃] + SiF(CH₃)₃.", "HSE06-D3(BJ)": 0.19, "rev-vdW-DF2": 0.24, "RPBE": 0.31, "ωB97M-V": 0.27}, {"member": "CdF₂(111)", "note": "[Cd with 1 OCH₃] + Si(CH₃)₃(OCH₃) → [Cd with 2 OCH₃] + SiF(CH₃)₃. By a learned potential, the surface with 2 OCH₃ on its Cd atom and 2 F fewer is metastable by about 0.8 eV.", "r²SCAN+rVV10": -0.21, "HSE06-D3(BJ)": -0.24, "rev-vdW-DF2": -0.27, "RPBE": -0.12, "ωB97M-V": -0.19}, {"member": "GaF₃(01-12) at its fivefold site", "note": "[Ga with 1 OCH₃] + Si(CH₃)₃(OCH₃) → [Ga with 2 OCH₃] + SiF(CH₃)₃. By a learned potential, the surface with 2 OCH₃ on its Ga atom and 2 F fewer is metastable by about 0.3 eV.", "r²SCAN+rVV10": -0.31, "HSE06-D3(BJ)": -0.25, "RPBE": 0.12, "ωB97M-V": -0.33}, {"member": "GaF₃(01-12) at its sixfold site", "note": "[Ga with 1 OCH₃] + Si(CH₃)₃(OCH₃) → [Ga with 2 OCH₃] + SiF(CH₃)₃. By a learned potential, the surface with 1 OCH₃ on its Ga atom and 1 F fewer is metastable by about 0.9 eV.", "r²SCAN+rVV10": -0.58, "HSE06-D3(BJ)": -0.54, "rev-vdW-DF2": -0.56, "RPBE": -0.25, "ωB97M-V": -0.6}, {"member": "GaF₃(01-12) with one added GaF₃ unit", "note": "[Ga with 1 OCH₃] + Si(CH₃)₃(OCH₃) → [Ga with 2 OCH₃] + SiF(CH₃)₃. By a learned potential, the surface with 1 OCH₃ on its Ga atom and 1 F fewer is metastable by about 0.3 eV.", "r²SCAN+rVV10": -0.73, "HSE06-D3(BJ)": -0.73, "rev-vdW-DF2": -0.73, "RPBE": -0.51, "ωB97M-V": -0.75}, {"member": "GaN(0001), with three F for every four top Ga atoms", "note": "[Ga with 1 OCH₃] + Si(CH₃)₃(OCH₃) → [Ga with 2 OCH₃] + SiF(CH₃)₃. With 1 OCH₃, 1 of the surface's own F has gone to a new site, and that state's energy includes this, on which the methods can differ much. With 2 OCH₃, 1 of the surface's own F has gone to a new site, and that state's energy includes this, on which the methods can differ much. Its own record lists a doubt.", "r²SCAN+rVV10": -0.7, "HSE06-D3(BJ)": -0.74, "rev-vdW-DF2": -0.71, "RPBE": -0.48, "ωB97M-V": -0.7}, {"member": "HfF₄(-111)", "note": "[Hf with 1 OCH₃] + Si(CH₃)₃(OCH₃) → [Hf with 2 OCH₃] + SiF(CH₃)₃. This slab ends otherwise than ZrF₄'s of the same face, with two terminal F on the site for one, so their difference isn't the element's.", "r²SCAN+rVV10": -0.32, "HSE06-D3(BJ)": -0.27, "rev-vdW-DF2": -0.28, "RPBE": 0.02, "ωB97M-V": -0.3}, {"member": "HfF₄(100)", "note": "[Hf with 1 OCH₃] + Si(CH₃)₃(OCH₃) → [Hf with 2 OCH₃] + SiF(CH₃)₃.", "r²SCAN+rVV10": -0.31, "HSE06-D3(BJ)": -0.28, "rev-vdW-DF2": -0.29, "RPBE": -0.08, "ωB97M-V": -0.3}, {"member": "HfF₄(100) with one added HfF₄ unit", "note": "[Hf with 1 OCH₃] + Si(CH₃)₃(OCH₃) → [Hf with 2 OCH₃] + SiF(CH₃)₃. It starts from a rebuilt surface, 0.09 eV below the prepared one in r²SCAN+rVV10, in which the Hf atom has 6 F as neighbours. HSE06-D3(BJ), rev-vdW-DF2 and above all RPBE put the prepared surface below the rebuilt one, which shifts their values wherever only one side is rebuilt.", "r²SCAN+rVV10": -0.41, "HSE06-D3(BJ)": -0.42, "ωB97M-V": -0.4}, {"member": "InF₃(01-12)", "note": "[In with 1 OCH₃] + Si(CH₃)₃(OCH₃) → [In with 2 OCH₃] + SiF(CH₃)₃.", "r²SCAN+rVV10": -0.32, "HSE06-D3(BJ)": -0.3, "rev-vdW-DF2": -0.34, "RPBE": -0.1, "ωB97M-V": -0.33}, {"member": "LaF₃(0001)", "note": "[La with 1 OCH₃] + Si(CH₃)₃(OCH₃) → [La with 2 OCH₃] + SiF(CH₃)₃.", "r²SCAN+rVV10": -0.01, "HSE06-D3(BJ)": -0.06, "rev-vdW-DF2": -0.03, "RPBE": 0.14, "ωB97M-V": 0.0}, {"member": "MgF₂(110)", "note": "[Mg with 1 OCH₃] + Si(CH₃)₃(OCH₃) → [Mg with 2 OCH₃] + SiF(CH₃)₃.", "r²SCAN+rVV10": 0.15, "rev-vdW-DF2": 0.18, "RPBE": 0.43, "ωB97M-V": 0.14}, {"member": "NiF₂(110)", "note": "[Ni with 1 OCH₃] + Si(CH₃)₃(OCH₃) → [Ni with 2 OCH₃] + SiF(CH₃)₃. HSE06-D3(BJ) is less sure here.", "r²SCAN+rVV10": -0.52, "HSE06-D3(BJ)": -0.4, "rev-vdW-DF2": -0.61, "RPBE": -0.25, "ωB97M-V": -0.47}, {"member": "ScF₃(100) at its fivefold site", "note": "[Sc with 1 OCH₃] + Si(CH₃)₃(OCH₃) → [Sc with 2 OCH₃] + SiF(CH₃)₃. Its own record lists a doubt.", "r²SCAN+rVV10": -0.01, "HSE06-D3(BJ)": 0.06, "rev-vdW-DF2": 0.04, "RPBE": 0.31, "ωB97M-V": 0.05}, {"member": "ScF₃(100) at its sixfold site", "note": "[Sc with 1 OCH₃] + Si(CH₃)₃(OCH₃) → [Sc with 2 OCH₃] + SiF(CH₃)₃. Its own record lists a doubt.", "r²SCAN+rVV10": -0.05, "HSE06-D3(BJ)": -0.04, "rev-vdW-DF2": -0.03, "RPBE": 0.14, "ωB97M-V": 0.0}, {"member": "SnF₄(001)", "note": "[Sn with 1 OCH₃] + Si(CH₃)₃(OCH₃) → [Sn with 2 OCH₃] + SiF(CH₃)₃.", "r²SCAN+rVV10": -0.37, "HSE06-D3(BJ)": -0.31, "rev-vdW-DF2": -0.46, "RPBE": -0.21}, {"member": "SrF₂(111)", "note": "[Sr with 1 OCH₃] + Si(CH₃)₃(OCH₃) → [Sr with 2 OCH₃] + SiF(CH₃)₃.", "r²SCAN+rVV10": 0.33, "HSE06-D3(BJ)": 0.29, "rev-vdW-DF2": 0.34, "RPBE": 0.47, "ωB97M-V": 0.35}, {"member": "YF₃(010)", "note": "[Y with 1 OCH₃] + Si(CH₃)₃(OCH₃) → [Y with 2 OCH₃] + SiF(CH₃)₃.", "r²SCAN+rVV10": -0.03, "HSE06-D3(BJ)": -0.04, "rev-vdW-DF2": -0.01, "RPBE": 0.19, "ωB97M-V": -0.02}, {"member": "ZnF₂(110)", "note": "[Zn with 1 OCH₃] + Si(CH₃)₃(OCH₃) → [Zn with 2 OCH₃] + SiF(CH₃)₃.", "HSE06-D3(BJ)": -0.33, "rev-vdW-DF2": -0.42}, {"member": "ZnF₂(110) with one added ZnF₂ unit", "note": "[Zn with 1 OCH₃] + Si(CH₃)₃(OCH₃) → [Zn with 2 OCH₃] + SiF(CH₃)₃.", "RPBE": -0.16, "ωB97M-V": -0.35}, {"member": "amorphous AlOF", "note": "[Al with 1 OCH₃] + Si(CH₃)₃(OCH₃) → [Al with 2 OCH₃] + SiF(CH₃)₃. It starts from a rebuilt surface, 0.21 eV below the prepared one in r²SCAN+rVV10, in which the Al atom has 4 F and 2 O as neighbours. An O and an F have also traded sites about 5 Å from that atom, which gives 0.05 eV of that gain. With 2 OCH₃, 1 of the surface's own O has changed site. That state's energy includes this, on which the methods can differ much. Its own record lists a doubt.", "r²SCAN+rVV10": -0.3, "HSE06-D3(BJ)": -0.33, "rev-vdW-DF2": -0.46, "RPBE": -0.46, "ωB97M-V": -0.34}, {"member": "amorphous Al₂O₃ with 7.2 F per nm²", "note": "[Al with 1 OCH₃] + Si(CH₃)₃(OCH₃) → [Al with 2 OCH₃] + SiF(CH₃)₃. With 2 OCH₃, the Al atom has moved 2.9 Å from its site. The whole face can rebuild to a lower form. Its own record lists a doubt.", "r²SCAN+rVV10": -0.15, "HSE06-D3(BJ)": -0.09, "RPBE": -0.68, "ωB97M-V": -0.28}, {"member": "amorphous HfF₄", "note": "[Hf with 1 OCH₃] + Si(CH₃)₃(OCH₃) → [Hf with 2 OCH₃] + SiF(CH₃)₃. Its own record lists a doubt.", "r²SCAN+rVV10": -0.47, "HSE06-D3(BJ)": -0.43, "rev-vdW-DF2": -0.45, "RPBE": -0.2, "ωB97M-V": -0.47}, {"member": "amorphous HfO₂ with 6.7 F per nm²", "note": "[Hf with 1 OCH₃] + Si(CH₃)₃(OCH₃) → [Hf with 2 OCH₃] + SiF(CH₃)₃. It starts from a rebuilt surface, 0.21 eV below the prepared one in r²SCAN+rVV10, in which the Hf atom has 5 F and 1 O as neighbours. An O and an F beside that atom have traded sites. The whole face can rebuild to a lower form. Its own record lists a doubt.", "r²SCAN+rVV10": -0.37, "HSE06-D3(BJ)": -0.37, "rev-vdW-DF2": -0.33, "RPBE": -0.07}, {"member": "amorphous ZrF₄", "note": "[Zr with 1 OCH₃] + Si(CH₃)₃(OCH₃) → [Zr with 2 OCH₃] + SiF(CH₃)₃. Its own record lists a doubt.", "r²SCAN+rVV10": -0.33, "rev-vdW-DF2": -0.33, "RPBE": -0.11, "ωB97M-V": -0.29}, {"member": "fluorinated bixbyite In₂O₃(111), with 3.4 F per nm²", "note": "[In with 1 OCH₃] + Si(CH₃)₃(OCH₃) → [In with 2 OCH₃] + SiF(CH₃)₃.", "r²SCAN+rVV10": -0.4, "HSE06-D3(BJ)": -0.43, "rev-vdW-DF2": -0.42, "RPBE": -0.22, "ωB97M-V": -0.41}, {"member": "fluorinated bixbyite Y₂O₃(111), with 3.1 F per nm²", "note": "[Y with 1 OCH₃] + Si(CH₃)₃(OCH₃) → [Y with 2 OCH₃] + SiF(CH₃)₃.", "r²SCAN+rVV10": 0.02, "HSE06-D3(BJ)": -0.03, "rev-vdW-DF2": 0.01, "RPBE": 0.18, "ωB97M-V": 0.0}, {"member": "fluorinated monoclinic HfO₂(-111), with 18.3 F per nm²", "note": "[Hf with 1 OCH₃] + Si(CH₃)₃(OCH₃) → [Hf with 2 OCH₃] + SiF(CH₃)₃. It starts from a rebuilt surface, 1.19 eV below the prepared one in r²SCAN+rVV10, in which the Hf atom has already come out onto the surface, 6.3 Å from its site, and has 6 F as neighbours. An O and an F have also traded sites 8 Å from that atom, which gives 0.2 eV of that gain. With 1 OCH₃, 1 of the surface's own O has changed site. That state's energy includes this, on which the methods can differ much. With 1 OCH₃, the Hf atom has moved 6.5 Å from its place in the rebuilt surface. With 2 OCH₃, 1 of the surface's own O has changed site. That state's energy includes this, on which the methods can differ much. With 2 OCH₃, the Hf atom has moved 6.6 Å from its place in the rebuilt surface. The whole face can rebuild to a lower form. Its own record lists a doubt.", "r²SCAN+rVV10": -0.58, "HSE06-D3(BJ)": -0.61, "rev-vdW-DF2": -0.56, "RPBE": -0.34, "ωB97M-V": -0.6}, {"member": "fluorinated monoclinic ZrO₂(-111), with 18.0 F per nm²", "note": "[Zr with 1 OCH₃] + Si(CH₃)₃(OCH₃) → [Zr with 2 OCH₃] + SiF(CH₃)₃. It starts from a rebuilt surface, 0.85 eV below the prepared one in r²SCAN+rVV10, in which the Zr atom has already come out onto the surface, 6.4 Å from its site, and has 6 F as neighbours. An O and an F have also traded sites 8 Å from that atom, which gives 0.2 eV of that gain. With 1 OCH₃, 1 of the surface's own O has changed site. That state's energy includes this, on which the methods can differ much. With 1 OCH₃, the Zr atom has sunk back towards the slab, which undoes part of the rebuilding. With 2 OCH₃, 1 of the surface's own O has changed site. That state's energy includes this, on which the methods can differ much. With 2 OCH₃, the Zr atom has sunk back towards the slab, which undoes part of the rebuilding. The whole face can rebuild to a lower form. Its own record lists a doubt.", "r²SCAN+rVV10": -0.56, "HSE06-D3(BJ)": -0.59, "rev-vdW-DF2": -0.52, "RPBE": -0.11, "ωB97M-V": -0.59}, {"member": "fluorinated rutile SnO₂(110), with 9.3 F per nm²", "note": "[Sn with 1 OCH₃] + Si(CH₃)₃(OCH₃) → [Sn with 2 OCH₃] + SiF(CH₃)₃. With 2 OCH₃, 1 of the surface's own O has changed site. That state's energy includes this, on which the methods can differ much. By a learned potential, the surface with 2 OCH₃ on its Sn atom and 2 F fewer is metastable by about 2.0 eV. RPBE and rev-vdW-DF2 are less sure here. Its own record lists a doubt.", "HSE06-D3(BJ)": 1.08, "rev-vdW-DF2": 0.98, "RPBE": 1.52}, {"member": "fluorinated wurtzite ZnO(10-10), with 11.9 F per nm²", "note": "[Zn with 1 OCH₃] + Si(CH₃)₃(OCH₃) → [Zn with 2 OCH₃] + SiF(CH₃)₃. The whole face can rebuild to a lower form.", "r²SCAN+rVV10": -0.48, "HSE06-D3(BJ)": -0.41, "rev-vdW-DF2": -0.41, "RPBE": 0.06, "ωB97M-V": -0.47}, {"member": "fluorinated α-Al₂O₃(0001), with 10.2 F per nm²", "note": "[Al with 1 OCH₃] + Si(CH₃)₃(OCH₃) → [Al with 2 OCH₃] + SiF(CH₃)₃. It starts from a rebuilt surface, 0.97 eV below the prepared one in r²SCAN+rVV10, in which the Al atom has moved 5.5 Å and has 3 F and 3 O as neighbours. Its own record lists a doubt.", "r²SCAN+rVV10": -0.68, "HSE06-D3(BJ)": -0.72, "rev-vdW-DF2": -0.65, "RPBE": -0.44, "ωB97M-V": -0.71}, {"member": "fluorinated α-Al₂O₃(0001), with 15.3 F per nm²", "note": "[Al with 1 OCH₃] + Si(CH₃)₃(OCH₃) → [Al with 2 OCH₃] + SiF(CH₃)₃. Its own record lists a doubt.", "r²SCAN+rVV10": -0.24, "HSE06-D3(BJ)": -0.28, "rev-vdW-DF2": -0.23, "RPBE": 0.11, "ωB97M-V": -0.3}, {"member": "fluorinated β-Ga₂O₃(010), with 11.6 F per nm²", "note": "[Ga with 1 OCH₃] + Si(CH₃)₃(OCH₃) → [Ga with 2 OCH₃] + SiF(CH₃)₃. The whole face can rebuild to a lower form.", "r²SCAN+rVV10": -0.62, "HSE06-D3(BJ)": -0.61, "rev-vdW-DF2": -0.61, "ωB97M-V": -0.63}, {"member": "β-PbF₂(111)", "note": "[Pb with 1 OCH₃] + Si(CH₃)₃(OCH₃) → [Pb with 2 OCH₃] + SiF(CH₃)₃. With 1 OCH₃, 1 of the surface's own F has gone to a new site, and that state's energy includes this, on which the methods can differ much. With 2 OCH₃, 1 of the surface's own F has gone to a new site, and that state's energy includes this, on which the methods can differ much. With a first anionic ligand this site rebuilds locally, which in three cases gained only 0.1 to 0.2 eV in r²SCAN+rVV10. The other methods probably differ mostly over that, and not over the exchange. The vacancy rebuilds likewise. The whole face can rebuild to a lower form. Its own record lists a doubt.", "r²SCAN+rVV10": 0.12, "HSE06-D3(BJ)": 0.06, "rev-vdW-DF2": 0.1, "RPBE": 0.19, "ωB97M-V": 0.14}, {"member": "β-ZrF₄(-111)", "note": "[Zr with 1 OCH₃] + Si(CH₃)₃(OCH₃) → [Zr with 2 OCH₃] + SiF(CH₃)₃.", "r²SCAN+rVV10": -0.25, "HSE06-D3(BJ)": -0.2, "rev-vdW-DF2": -0.2, "ωB97M-V": -0.23}, {"member": "β-ZrF₄(100)", "note": "[Zr with 1 OCH₃] + Si(CH₃)₃(OCH₃) → [Zr with 2 OCH₃] + SiF(CH₃)₃.", "HSE06-D3(BJ)": -0.24, "rev-vdW-DF2": -0.24, "RPBE": -0.05, "ωB97M-V": -0.25}, {"member": "β-ZrF₄(100) with one added ZrF₄ unit", "note": "[Zr with 1 OCH₃] + Si(CH₃)₃(OCH₃) → [Zr with 2 OCH₃] + SiF(CH₃)₃. It starts from a rebuilt surface, 0.06 eV below the prepared one in r²SCAN+rVV10, in which the Zr atom has 6 F as neighbours. HSE06-D3(BJ), rev-vdW-DF2 and above all RPBE put the prepared surface below the rebuilt one, which shifts their values wherever only one side is rebuilt.", "r²SCAN+rVV10": -0.42, "HSE06-D3(BJ)": -0.43, "rev-vdW-DF2": -0.42, "RPBE": -0.35, "ωB97M-V": -0.41}]}, {"quantity": "the energy for the atom to leave with its ligands, in eV", "methods_and_checks": ["A model of a step in thermal atomic layer etching. Materials and reagents are varied systematically, so this pair needn't be a known or workable etch. Each value is the energy of its equation's right side less the left, so a large positive one is a very unfavourable step. What isn't in square brackets is a gas. Each gas is the one written molecule, though some would condense or form dimers, as those of Al and Ga do strongly. Plane-wave PAW DFT, with no zero-point terms. Learned potentials proposed the structures, r²SCAN+rVV10 converged them, and any other method is a single point on those. RPBE has no dispersion term, so can put a state that dispersion binds, as it does a large adsorbed molecule, far too high. This sort missed our check against the temperatures at which chlorosilanes and TiCl₄ begin to etch fluoride powders, which tests only an order. Over 17 cases, the energy of an atom's whole removal from one flat face in r²SCAN+rVV10 put 28 of 38 like pairs (74%) in the measured order, where the mark was 75% and chance gives 50%. Those cases rest on seven slabs, and no other ligand or sort of surface was tested. With two or more ligands on the atom, one search alone can miss a far lower form. "], "members": [{"member": "BaF₂(111)", "note": "[Ba with 2 OCH₃] → [vacancy] + Ba(OCH₃)₂.", "r²SCAN+rVV10": 5.72, "HSE06-D3(BJ)": 5.7, "rev-vdW-DF2": 5.25, "RPBE": 3.73, "ωB97M-V": 5.91}, {"member": "CaF₂(111)", "note": "[Ca with 2 OCH₃] → [vacancy] + Ca(OCH₃)₂.", "r²SCAN+rVV10": 6.26, "HSE06-D3(BJ)": 6.32, "rev-vdW-DF2": 5.72, "RPBE": 4.3, "ωB97M-V": 6.39}, {"member": "CdF₂(111)", "note": "[Cd with 2 OCH₃] → [vacancy] + Cd(OCH₃)₂. By a learned potential, the surface with 2 OCH₃ on its Cd atom and 2 F fewer is metastable by about 0.8 eV.", "r²SCAN+rVV10": 4.98, "HSE06-D3(BJ)": 4.51, "rev-vdW-DF2": 4.1, "RPBE": 2.37, "ωB97M-V": 4.99}, {"member": "GaF₃(01-12) at its fivefold site", "note": "[Ga with 2 OCH₃] → [vacancy] + GaF(OCH₃)₂. By a learned potential, the surface with 2 OCH₃ on its Ga atom and 2 F fewer is metastable by about 0.3 eV. In r²SCAN+rVV10 the vacancy can heal by 1.1 eV.", "r²SCAN+rVV10": 5.21, "HSE06-D3(BJ)": 4.66, "rev-vdW-DF2": 4.18, "RPBE": 2.05, "ωB97M-V": 5.11}, {"member": "GaF₃(01-12) at its sixfold site", "note": "[Ga with 2 OCH₃] → [vacancy] + GaF(OCH₃)₂. In r²SCAN+rVV10 the vacancy can heal by 1.0 eV.", "r²SCAN+rVV10": 5.39, "HSE06-D3(BJ)": 4.83, "rev-vdW-DF2": 4.37, "RPBE": 2.19, "ωB97M-V": 5.22}, {"member": "GaF₃(01-12) with one added GaF₃ unit", "note": "[Ga with 2 OCH₃] → [vacancy] + GaF(OCH₃)₂.", "r²SCAN+rVV10": 4.05, "HSE06-D3(BJ)": 3.58, "rev-vdW-DF2": 3.21, "RPBE": 1.47, "ωB97M-V": 3.95}, {"member": "HfF₄(-111)", "note": "[Hf with 2 OCH₃] → [vacancy] + HfF₂(OCH₃)₂. This slab ends otherwise than ZrF₄'s of the same face, with two terminal F on the site for one, so their difference isn't the element's.", "r²SCAN+rVV10": 3.48, "HSE06-D3(BJ)": 3.28, "rev-vdW-DF2": 2.84, "ωB97M-V": 3.44}, {"member": "HfF₄(100)", "note": "[Hf with 2 OCH₃] → [vacancy] + HfF₂(OCH₃)₂.", "r²SCAN+rVV10": 4.25, "HSE06-D3(BJ)": 3.8, "rev-vdW-DF2": 3.29, "RPBE": 1.04, "ωB97M-V": 4.29}, {"member": "HfF₄(100) with one added HfF₄ unit", "note": "[Hf with 2 OCH₃] → [vacancy] + HfF₂(OCH₃)₂. It starts from a rebuilt surface, 0.09 eV below the prepared one in r²SCAN+rVV10, in which the Hf atom has 6 F as neighbours. HSE06-D3(BJ), rev-vdW-DF2 and above all RPBE put the prepared surface below the rebuilt one, which shifts their values wherever only one side is rebuilt.", "r²SCAN+rVV10": 2.89, "HSE06-D3(BJ)": 2.25, "rev-vdW-DF2": 1.91, "RPBE": -0.53, "ωB97M-V": 2.94}, {"member": "InF₃(01-12)", "note": "[In with 2 OCH₃] → [vacancy] + InF(OCH₃)₂.", "r²SCAN+rVV10": 5.11, "HSE06-D3(BJ)": 4.71, "rev-vdW-DF2": 4.14, "RPBE": 2.33, "ωB97M-V": 5.02}, {"member": "LaF₃(0001)", "note": "[La with 2 OCH₃] → [vacancy] + LaF(OCH₃)₂.", "r²SCAN+rVV10": 6.52, "HSE06-D3(BJ)": 6.15, "rev-vdW-DF2": 5.57, "RPBE": 2.84, "ωB97M-V": 6.76}, {"member": "MgF₂(110)", "note": "[Mg with 2 OCH₃] → [vacancy] + Mg(OCH₃)₂. In r²SCAN+rVV10 the vacancy can heal by 1.0 eV.", "r²SCAN+rVV10": 6.2, "HSE06-D3(BJ)": 6.02, "rev-vdW-DF2": 5.47, "RPBE": 3.84, "ωB97M-V": 6.03}, {"member": "NiF₂(110)", "note": "[Ni with 2 OCH₃] → [vacancy] + Ni(OCH₃)₂. In r²SCAN+rVV10 the vacancy can heal by 0.9 eV. HSE06-D3(BJ) is less sure here.", "r²SCAN+rVV10": 5.81, "HSE06-D3(BJ)": 5.28, "rev-vdW-DF2": 4.27, "RPBE": 2.23, "ωB97M-V": 5.97}, {"member": "ScF₃(100) at its fivefold site", "note": "[Sc with 2 OCH₃] → [vacancy] + ScF(OCH₃)₂. In r²SCAN+rVV10 the vacancy can heal by 0.5 eV. Its own record lists a doubt.", "r²SCAN+rVV10": 5.22, "HSE06-D3(BJ)": 5.52, "rev-vdW-DF2": 4.88, "RPBE": 4.08, "ωB97M-V": 5.27}, {"member": "ScF₃(100) at its sixfold site", "note": "[Sc with 2 OCH₃] → [vacancy] + ScF(OCH₃)₂. Its own record lists a doubt.", "r²SCAN+rVV10": 4.79, "HSE06-D3(BJ)": 5.16, "rev-vdW-DF2": 4.51, "RPBE": 3.87, "ωB97M-V": 4.83}, {"member": "SnF₄(001)", "note": "[Sn with 2 OCH₃] → [vacancy] + SnF₂(OCH₃)₂.", "r²SCAN+rVV10": 4.82, "HSE06-D3(BJ)": 4.26, "rev-vdW-DF2": 3.63, "RPBE": 1.37, "ωB97M-V": 4.6}, {"member": "SrF₂(111)", "note": "[Sr with 2 OCH₃] → [vacancy] + Sr(OCH₃)₂.", "r²SCAN+rVV10": 6.44, "HSE06-D3(BJ)": 6.42, "rev-vdW-DF2": 5.91, "RPBE": 4.42, "ωB97M-V": 6.53}, {"member": "YF₃(010)", "note": "[Y with 2 OCH₃] → [vacancy] + YF(OCH₃)₂.", "r²SCAN+rVV10": 6.68, "HSE06-D3(BJ)": 6.11, "rev-vdW-DF2": 5.72, "RPBE": 3.11, "ωB97M-V": 6.79}, {"member": "ZnF₂(110)", "note": "[Zn with 2 OCH₃] → [vacancy] + Zn(OCH₃)₂. In r²SCAN+rVV10 the vacancy can heal by 0.7 eV.", "r²SCAN+rVV10": 4.62, "HSE06-D3(BJ)": 4.14, "rev-vdW-DF2": 3.79, "RPBE": 1.89, "ωB97M-V": 4.55}, {"member": "ZnF₂(110) with one added ZnF₂ unit", "note": "[Zn with 2 OCH₃] → [vacancy] + Zn(OCH₃)₂.", "r²SCAN+rVV10": 3.09, "HSE06-D3(BJ)": 2.7, "rev-vdW-DF2": 2.36, "RPBE": 0.76, "ωB97M-V": 2.98}, {"member": "amorphous AlOF", "note": "[Al with 2 OCH₃] → [vacancy] + AlF(OCH₃)₂. It starts from a rebuilt surface, 0.21 eV below the prepared one in r²SCAN+rVV10, in which the Al atom has 4 F and 2 O as neighbours. An O and an F have also traded sites about 5 Å from that atom, which gives 0.05 eV of that gain. With 2 OCH₃, 1 of the surface's own O has changed site. That state's energy includes this, on which the methods can differ much. Around the vacancy, 1 of the surface's own O has changed site. That state's energy includes this, on which the methods can differ much. In r²SCAN+rVV10 the vacancy can heal by 0.8 eV. Its own record lists a doubt.", "r²SCAN+rVV10": 6.27, "HSE06-D3(BJ)": 6.02, "rev-vdW-DF2": 5.46, "RPBE": 3.4, "ωB97M-V": 6.19}, {"member": "amorphous Al₂O₃ with 7.2 F per nm²", "note": "[Al with 2 OCH₃] → [vacancy] + AlF(OCH₃)₂. With 2 OCH₃, the Al atom has moved 2.9 Å from its site. The whole face can rebuild to a lower form. Its own record lists a doubt.", "r²SCAN+rVV10": 3.85, "HSE06-D3(BJ)": 3.73, "rev-vdW-DF2": 3.42, "RPBE": 2.19, "ωB97M-V": 3.84}, {"member": "amorphous HfF₄", "note": "[Hf with 2 OCH₃] → [vacancy] + HfF₂(OCH₃)₂. Its own record lists a doubt.", "r²SCAN+rVV10": 3.71, "HSE06-D3(BJ)": 3.39, "rev-vdW-DF2": 2.92, "ωB97M-V": 3.75}, {"member": "amorphous HfO₂ with 6.7 F per nm²", "note": "[Hf with 2 OCH₃] → [vacancy] + HfF₂(OCH₃)₂. It starts from a rebuilt surface, 0.21 eV below the prepared one in r²SCAN+rVV10, in which the Hf atom has 5 F and 1 O as neighbours. An O and an F beside that atom have traded sites. Around the vacancy, 1 of the surface's own O has changed site. That state's energy includes this, on which the methods can differ much. The whole face can rebuild to a lower form. Its own record lists a doubt.", "r²SCAN+rVV10": 5.12, "HSE06-D3(BJ)": 4.87, "rev-vdW-DF2": 4.2, "RPBE": 2.06, "ωB97M-V": 5.3}, {"member": "amorphous ZrF₄", "note": "[Zr with 2 OCH₃] → [vacancy] + ZrF₂(OCH₃)₂. Its own record lists a doubt.", "r²SCAN+rVV10": 3.56, "HSE06-D3(BJ)": 3.37, "rev-vdW-DF2": 2.98, "ωB97M-V": 3.52}, {"member": "fluorinated bixbyite In₂O₃(111), with 3.4 F per nm²", "note": "[In with 2 OCH₃] → [vacancy] + InF(OCH₃)₂.", "r²SCAN+rVV10": 7.07, "HSE06-D3(BJ)": 6.7, "rev-vdW-DF2": 6.01, "RPBE": 3.92, "ωB97M-V": 7.19}, {"member": "fluorinated bixbyite Y₂O₃(111), with 3.1 F per nm²", "note": "[Y with 2 OCH₃] → [vacancy] + YF(OCH₃)₂.", "r²SCAN+rVV10": 8.59, "HSE06-D3(BJ)": 8.45, "rev-vdW-DF2": 7.75, "RPBE": 5.52, "ωB97M-V": 8.94}, {"member": "fluorinated monoclinic HfO₂(-111), with 18.3 F per nm²", "note": "[Hf with 2 OCH₃] → [vacancy] + HfF₂(OCH₃)₂. It starts from a rebuilt surface, 1.19 eV below the prepared one in r²SCAN+rVV10, in which the Hf atom has already come out onto the surface, 6.3 Å from its site, and has 6 F as neighbours. An O and an F have also traded sites 8 Å from that atom, which gives 0.2 eV of that gain. With 2 OCH₃, 1 of the surface's own O has changed site. That state's energy includes this, on which the methods can differ much. With 2 OCH₃, the Hf atom has moved 6.6 Å from its place in the rebuilt surface. The whole face can rebuild to a lower form. Its own record lists a doubt.", "r²SCAN+rVV10": 3.62, "HSE06-D3(BJ)": 3.23, "rev-vdW-DF2": 2.66, "RPBE": -0.1, "ωB97M-V": 3.77}, {"member": "fluorinated monoclinic ZrO₂(-111), with 18.0 F per nm²", "note": "[Zr with 2 OCH₃] → [vacancy] + ZrF₂(OCH₃)₂. It starts from a rebuilt surface, 0.85 eV below the prepared one in r²SCAN+rVV10, in which the Zr atom has already come out onto the surface, 6.4 Å from its site, and has 6 F as neighbours. An O and an F have also traded sites 8 Å from that atom, which gives 0.2 eV of that gain. With 2 OCH₃, 1 of the surface's own O has changed site. That state's energy includes this, on which the methods can differ much. With 2 OCH₃, the Zr atom has sunk back towards the slab, which undoes part of the rebuilding. The whole face can rebuild to a lower form. Its own record lists a doubt.", "r²SCAN+rVV10": 3.63, "HSE06-D3(BJ)": 3.18, "rev-vdW-DF2": 2.52, "RPBE": -1.26, "ωB97M-V": 3.7}, {"member": "fluorinated rutile SnO₂(110), with 9.3 F per nm²", "note": "[Sn with 2 OCH₃] → [vacancy] + SnF₂(OCH₃)₂. With 2 OCH₃, 1 of the surface's own O has changed site. That state's energy includes this, on which the methods can differ much. By a learned potential, the surface with 2 OCH₃ on its Sn atom and 2 F fewer is metastable by about 2.0 eV. RPBE and rev-vdW-DF2 are less sure here. Its own record lists a doubt.", "r²SCAN+rVV10": 4.66, "HSE06-D3(BJ)": 4.41, "rev-vdW-DF2": 3.46, "RPBE": 0.65}, {"member": "fluorinated wurtzite ZnO(10-10), with 11.9 F per nm²", "note": "[Zn with 2 OCH₃] → [vacancy] + Zn(OCH₃)₂. Around the vacancy, 1 of the surface's own O has changed site. That state's energy includes this, on which the methods can differ much. The whole face can rebuild to a lower form.", "r²SCAN+rVV10": 3.51, "HSE06-D3(BJ)": 3.32, "rev-vdW-DF2": 2.92, "RPBE": 1.37, "ωB97M-V": 3.51}, {"member": "fluorinated α-Al₂O₃(0001), with 10.2 F per nm²", "note": "[Al with 2 OCH₃] → [vacancy] + AlF(OCH₃)₂. It starts from a rebuilt surface, 0.97 eV below the prepared one in r²SCAN+rVV10, in which the Al atom has moved 5.5 Å and has 3 F and 3 O as neighbours. Its own record lists a doubt.", "r²SCAN+rVV10": 5.9, "HSE06-D3(BJ)": 5.84, "rev-vdW-DF2": 5.33, "RPBE": 3.85, "ωB97M-V": 5.83}, {"member": "fluorinated α-Al₂O₃(0001), with 15.3 F per nm²", "note": "[Al with 2 OCH₃] → [vacancy] + AlF(OCH₃)₂. Its own record lists a doubt.", "r²SCAN+rVV10": 5.4, "HSE06-D3(BJ)": 5.25, "rev-vdW-DF2": 4.57, "RPBE": 2.31, "ωB97M-V": 5.34}, {"member": "fluorinated β-Ga₂O₃(010), with 11.6 F per nm²", "note": "[Ga with 2 OCH₃] → [vacancy] + GaF(OCH₃)₂. In r²SCAN+rVV10 the vacancy can heal by 1.2 eV. The whole face can rebuild to a lower form.", "r²SCAN+rVV10": 5.69, "HSE06-D3(BJ)": 5.13, "rev-vdW-DF2": 4.74, "RPBE": 2.49, "ωB97M-V": 5.7}, {"member": "β-PbF₂(111)", "note": "[Pb with 2 OCH₃] → [vacancy] + Pb(OCH₃)₂. With 2 OCH₃, 1 of the surface's own F has gone to a new site, and that state's energy includes this, on which the methods can differ much. With a first anionic ligand this site rebuilds locally, which in three cases gained only 0.1 to 0.2 eV in r²SCAN+rVV10. The other methods probably differ mostly over that, and not over the exchange. The vacancy rebuilds likewise. The whole face can rebuild to a lower form. Its own record lists a doubt.", "r²SCAN+rVV10": 2.66, "HSE06-D3(BJ)": 2.75, "rev-vdW-DF2": 2.55, "RPBE": 1.33, "ωB97M-V": 2.71}, {"member": "β-ZrF₄(-111)", "note": "[Zr with 2 OCH₃] → [vacancy] + ZrF₂(OCH₃)₂.", "r²SCAN+rVV10": 3.19, "HSE06-D3(BJ)": 2.8, "rev-vdW-DF2": 2.43, "RPBE": 0.5, "ωB97M-V": 3.16}, {"member": "β-ZrF₄(100)", "note": "[Zr with 2 OCH₃] → [vacancy] + ZrF₂(OCH₃)₂.", "r²SCAN+rVV10": 4.05, "HSE06-D3(BJ)": 3.66, "rev-vdW-DF2": 3.15, "RPBE": 0.86, "ωB97M-V": 4.07}, {"member": "β-ZrF₄(100) with one added ZrF₄ unit", "note": "[Zr with 2 OCH₃] → [vacancy] + ZrF₂(OCH₃)₂. It starts from a rebuilt surface, 0.06 eV below the prepared one in r²SCAN+rVV10, in which the Zr atom has 6 F as neighbours. HSE06-D3(BJ), rev-vdW-DF2 and above all RPBE put the prepared surface below the rebuilt one, which shifts their values wherever only one side is rebuilt.", "r²SCAN+rVV10": 2.71, "HSE06-D3(BJ)": 2.27, "rev-vdW-DF2": 1.98, "RPBE": -0.03, "ωB97M-V": 2.69}]}, {"quantity": "the energy of the whole removal from this site, in eV", "methods_and_checks": ["A model of a step in thermal atomic layer etching. Materials and reagents are varied systematically, so this pair needn't be a known or workable etch. Each value is the energy of its equation's right side less the left, so a large positive one is a very unfavourable step. What isn't in square brackets is a gas. Each gas is the one written molecule, though some would condense or form dimers, as those of Al and Ga do strongly. Plane-wave PAW DFT, with no zero-point terms. Learned potentials proposed the structures, r²SCAN+rVV10 converged them, and any other method is a single point on those. RPBE has no dispersion term, so can put a state that dispersion binds, as it does a large adsorbed molecule, far too high. This sort missed our check against the temperatures at which chlorosilanes and TiCl₄ begin to etch fluoride powders, which tests only an order. Over 17 cases, the energy of an atom's whole removal from one flat face in r²SCAN+rVV10 put 28 of 38 like pairs (74%) in the measured order, where the mark was 75% and chance gives 50%. Those cases rest on seven slabs, and no other ligand or sort of surface was tested. With two or more ligands on the atom, one search alone can miss a far lower form. "], "members": [{"member": "BaF₂(111)", "note": "[surface] + 2 CH₃OH → [vacancy] + Ba(OCH₃)₂ + 2 HF.", "r²SCAN+rVV10": 7.51, "HSE06-D3(BJ)": 7.31, "rev-vdW-DF2": 6.96, "RPBE": 5.84, "ωB97M-V": 7.7}, {"member": "CaF₂(111)", "note": "[surface] + 2 CH₃OH → [vacancy] + Ca(OCH₃)₂ + 2 HF.", "r²SCAN+rVV10": 7.88, "HSE06-D3(BJ)": 7.72, "rev-vdW-DF2": 7.22, "RPBE": 6.12, "ωB97M-V": 7.97}, {"member": "CdF₂(111)", "note": "[surface] + 2 CH₃OH → [vacancy] + Cd(OCH₃)₂ + 2 HF.", "r²SCAN+rVV10": 5.62, "HSE06-D3(BJ)": 5.03, "rev-vdW-DF2": 4.53, "RPBE": 3.3, "ωB97M-V": 5.63}, {"member": "GaF₃(01-12) at its fivefold site", "note": "[surface] + 2 CH₃OH → [vacancy] + GaF(OCH₃)₂ + 2 HF. In r²SCAN+rVV10 the vacancy can heal by 1.1 eV.", "r²SCAN+rVV10": 5.23, "HSE06-D3(BJ)": 4.69, "rev-vdW-DF2": 4.15, "RPBE": 2.85, "ωB97M-V": 5.02}, {"member": "GaF₃(01-12) at its sixfold site", "note": "[surface] + 2 CH₃OH → [vacancy] + GaF(OCH₃)₂ + 2 HF. In r²SCAN+rVV10 the vacancy can heal by 1.0 eV.", "r²SCAN+rVV10": 5.14, "HSE06-D3(BJ)": 4.56, "rev-vdW-DF2": 4.04, "RPBE": 2.63, "ωB97M-V": 4.86}, {"member": "GaF₃(01-12) with one added GaF₃ unit", "note": "[surface] + 2 CH₃OH → [vacancy] + GaF(OCH₃)₂ + 2 HF.", "r²SCAN+rVV10": 3.47, "HSE06-D3(BJ)": 2.94, "rev-vdW-DF2": 2.57, "RPBE": 1.52, "ωB97M-V": 3.27}, {"member": "HfF₄(-111)", "note": "[surface] + 2 CH₃OH → [vacancy] + HfF₂(OCH₃)₂ + 2 HF. This slab ends otherwise than ZrF₄'s of the same face, with two terminal F on the site for one, so their difference isn't the element's.", "r²SCAN+rVV10": 3.77, "HSE06-D3(BJ)": 3.51, "rev-vdW-DF2": 3.1, "RPBE": 2.07, "ωB97M-V": 3.7}, {"member": "HfF₄(100)", "note": "[surface] + 2 CH₃OH → [vacancy] + HfF₂(OCH₃)₂ + 2 HF.", "r²SCAN+rVV10": 4.45, "HSE06-D3(BJ)": 3.94, "rev-vdW-DF2": 3.44, "RPBE": 1.72, "ωB97M-V": 4.44}, {"member": "HfF₄(100) with one added HfF₄ unit", "note": "[surface] + 2 CH₃OH → [vacancy] + HfF₂(OCH₃)₂ + 2 HF. It starts from a rebuilt surface, 0.09 eV below the prepared one in r²SCAN+rVV10, in which the Hf atom has 6 F as neighbours. HSE06-D3(BJ), rev-vdW-DF2 and above all RPBE put the prepared surface below the rebuilt one, which shifts their values wherever only one side is rebuilt.", "r²SCAN+rVV10": 3.02, "HSE06-D3(BJ)": 2.32, "rev-vdW-DF2": 2.02, "ωB97M-V": 3.02}, {"member": "InF₃(01-12)", "note": "[surface] + 2 CH₃OH → [vacancy] + InF(OCH₃)₂ + 2 HF.", "r²SCAN+rVV10": 5.47, "HSE06-D3(BJ)": 5.0, "rev-vdW-DF2": 4.37, "RPBE": 3.19, "ωB97M-V": 5.32}, {"member": "LaF₃(0001)", "note": "[surface] + 2 CH₃OH → [vacancy] + LaF(OCH₃)₂ + 2 HF.", "r²SCAN+rVV10": 7.61, "HSE06-D3(BJ)": 7.09, "rev-vdW-DF2": 6.55, "RPBE": 4.39, "ωB97M-V": 7.79}, {"member": "MgF₂(110)", "note": "[surface] + 2 CH₃OH → [vacancy] + Mg(OCH₃)₂ + 2 HF. In r²SCAN+rVV10 the vacancy can heal by 1.0 eV.", "r²SCAN+rVV10": 7.56, "HSE06-D3(BJ)": 7.25, "rev-vdW-DF2": 6.78, "RPBE": 5.81, "ωB97M-V": 7.29}, {"member": "NiF₂(110)", "note": "[surface] + 2 CH₃OH → [vacancy] + Ni(OCH₃)₂ + 2 HF. In r²SCAN+rVV10 the vacancy can heal by 0.9 eV. HSE06-D3(BJ) is less sure here.", "r²SCAN+rVV10": 5.77, "HSE06-D3(BJ)": 5.41, "rev-vdW-DF2": 3.94, "RPBE": 2.8, "ωB97M-V": 5.98}, {"member": "ScF₃(100) at its fivefold site", "note": "[surface] + 2 CH₃OH → [vacancy] + ScF(OCH₃)₂ + 2 HF. In r²SCAN+rVV10 the vacancy can heal by 0.5 eV. Its own record lists a doubt.", "r²SCAN+rVV10": 6.08, "HSE06-D3(BJ)": 6.49, "rev-vdW-DF2": 5.76, "RPBE": 5.67, "ωB97M-V": 6.1}, {"member": "ScF₃(100) at its sixfold site", "note": "[surface] + 2 CH₃OH → [vacancy] + ScF(OCH₃)₂ + 2 HF. Its own record lists a doubt.", "r²SCAN+rVV10": 5.61, "HSE06-D3(BJ)": 6.04, "rev-vdW-DF2": 5.32, "RPBE": 5.29, "ωB97M-V": 5.61}, {"member": "SnF₄(001)", "note": "[surface] + 2 CH₃OH → [vacancy] + SnF₂(OCH₃)₂ + 2 HF.", "r²SCAN+rVV10": 5.06, "HSE06-D3(BJ)": 4.48, "rev-vdW-DF2": 3.69, "RPBE": 2.04, "ωB97M-V": 4.76}, {"member": "SrF₂(111)", "note": "[surface] + 2 CH₃OH → [vacancy] + Sr(OCH₃)₂ + 2 HF.", "r²SCAN+rVV10": 8.21, "HSE06-D3(BJ)": 8.01, "rev-vdW-DF2": 7.6, "RPBE": 6.51, "ωB97M-V": 8.28}, {"member": "YF₃(010)", "note": "[surface] + 2 CH₃OH → [vacancy] + YF(OCH₃)₂ + 2 HF.", "r²SCAN+rVV10": 7.72, "HSE06-D3(BJ)": 7.05, "rev-vdW-DF2": 6.7, "RPBE": 4.72, "ωB97M-V": 7.78}, {"member": "ZnF₂(110)", "note": "[surface] + 2 CH₃OH → [vacancy] + Zn(OCH₃)₂ + 2 HF. In r²SCAN+rVV10 the vacancy can heal by 0.7 eV.", "r²SCAN+rVV10": 4.8, "HSE06-D3(BJ)": 4.36, "rev-vdW-DF2": 3.81, "RPBE": 2.66, "ωB97M-V": 4.67}, {"member": "ZnF₂(110) with one added ZnF₂ unit", "note": "[surface] + 2 CH₃OH → [vacancy] + Zn(OCH₃)₂ + 2 HF.", "r²SCAN+rVV10": 3.34, "HSE06-D3(BJ)": 2.93, "rev-vdW-DF2": 2.5, "RPBE": 1.55, "ωB97M-V": 3.23}, {"member": "amorphous AlOF", "note": "[surface] + 2 CH₃OH → [vacancy] + AlF(OCH₃)₂ + 2 HF. It starts from a rebuilt surface, 0.21 eV below the prepared one in r²SCAN+rVV10, in which the Al atom has 4 F and 2 O as neighbours. An O and an F have also traded sites about 5 Å from that atom, which gives 0.05 eV of that gain. Around the vacancy, 1 of the surface's own O has changed site. That state's energy includes this, on which the methods can differ much. In r²SCAN+rVV10 the vacancy can heal by 0.8 eV. Its own record lists a doubt.", "r²SCAN+rVV10": 6.57, "HSE06-D3(BJ)": 6.19, "rev-vdW-DF2": 5.55, "RPBE": 3.87, "ωB97M-V": 6.38}, {"member": "amorphous Al₂O₃ with 7.2 F per nm²", "note": "[surface] + 2 CH₃OH → [vacancy] + AlF(OCH₃)₂ + 2 HF. The whole face can rebuild to a lower form. Its own record lists a doubt.", "r²SCAN+rVV10": 4.33, "HSE06-D3(BJ)": 4.16, "rev-vdW-DF2": 3.72, "RPBE": 2.83, "ωB97M-V": 4.12}, {"member": "amorphous HfF₄", "note": "[surface] + 2 CH₃OH → [vacancy] + HfF₂(OCH₃)₂ + 2 HF. Its own record lists a doubt.", "r²SCAN+rVV10": 3.8, "HSE06-D3(BJ)": 3.44, "rev-vdW-DF2": 2.98, "RPBE": 1.62, "ωB97M-V": 3.8}, {"member": "amorphous HfO₂ with 6.7 F per nm²", "note": "[surface] + 2 CH₃OH → [vacancy] + HfF₂(OCH₃)₂ + 2 HF. It starts from a rebuilt surface, 0.21 eV below the prepared one in r²SCAN+rVV10, in which the Hf atom has 5 F and 1 O as neighbours. An O and an F beside that atom have traded sites. Around the vacancy, 1 of the surface's own O has changed site. That state's energy includes this, on which the methods can differ much. The whole face can rebuild to a lower form. Its own record lists a doubt.", "r²SCAN+rVV10": 5.33, "HSE06-D3(BJ)": 4.98, "rev-vdW-DF2": 4.38, "RPBE": 2.88, "ωB97M-V": 5.41}, {"member": "amorphous ZrF₄", "note": "[surface] + 2 CH₃OH → [vacancy] + ZrF₂(OCH₃)₂ + 2 HF. Its own record lists a doubt.", "r²SCAN+rVV10": 3.81, "HSE06-D3(BJ)": 3.46, "rev-vdW-DF2": 3.16, "ωB97M-V": 3.76}, {"member": "fluorinated bixbyite In₂O₃(111), with 3.4 F per nm²", "note": "[surface] + 2 CH₃OH → [vacancy] + InF(OCH₃)₂ + 2 HF.", "r²SCAN+rVV10": 7.27, "HSE06-D3(BJ)": 6.76, "rev-vdW-DF2": 6.07, "RPBE": 4.57, "ωB97M-V": 7.32}, {"member": "fluorinated bixbyite Y₂O₃(111), with 3.1 F per nm²", "note": "[surface] + 2 CH₃OH → [vacancy] + YF(OCH₃)₂ + 2 HF.", "r²SCAN+rVV10": 9.72, "HSE06-D3(BJ)": 9.39, "rev-vdW-DF2": 8.77, "RPBE": 7.05, "ωB97M-V": 9.97}, {"member": "fluorinated monoclinic HfO₂(-111), with 18.3 F per nm²", "note": "[surface] + 2 CH₃OH → [vacancy] + HfF₂(OCH₃)₂ + 2 HF. It starts from a rebuilt surface, 1.19 eV below the prepared one in r²SCAN+rVV10, in which the Hf atom has already come out onto the surface, 6.3 Å from its site, and has 6 F as neighbours. An O and an F have also traded sites 8 Å from that atom, which gives 0.2 eV of that gain. The whole face can rebuild to a lower form. Its own record lists a doubt.", "r²SCAN+rVV10": 3.58, "HSE06-D3(BJ)": 3.3, "rev-vdW-DF2": 2.94, "RPBE": 1.94, "ωB97M-V": 3.62}, {"member": "fluorinated monoclinic ZrO₂(-111), with 18.0 F per nm²", "note": "[surface] + 2 CH₃OH → [vacancy] + ZrF₂(OCH₃)₂ + 2 HF. It starts from a rebuilt surface, 0.85 eV below the prepared one in r²SCAN+rVV10, in which the Zr atom has already come out onto the surface, 6.4 Å from its site, and has 6 F as neighbours. An O and an F have also traded sites 8 Å from that atom, which gives 0.2 eV of that gain. The whole face can rebuild to a lower form. Its own record lists a doubt.", "r²SCAN+rVV10": 3.49, "HSE06-D3(BJ)": 3.19, "rev-vdW-DF2": 2.86, "RPBE": 1.81, "ωB97M-V": 3.49}, {"member": "fluorinated rutile SnO₂(110), with 9.3 F per nm²", "note": "[surface] + 2 CH₃OH → [vacancy] + SnF₂(OCH₃)₂ + 2 HF. RPBE and rev-vdW-DF2 are less sure here. Its own record lists a doubt.", "r²SCAN+rVV10": 6.45, "HSE06-D3(BJ)": 6.17, "rev-vdW-DF2": 5.1, "RPBE": 3.25, "ωB97M-V": 6.45}, {"member": "fluorinated wurtzite ZnO(10-10), with 11.9 F per nm²", "note": "[surface] + 2 CH₃OH → [vacancy] + Zn(OCH₃)₂ + 2 HF. Around the vacancy, 1 of the surface's own O has changed site. That state's energy includes this, on which the methods can differ much. The whole face can rebuild to a lower form.", "r²SCAN+rVV10": 3.54, "HSE06-D3(BJ)": 3.36, "rev-vdW-DF2": 2.93, "RPBE": 2.24, "ωB97M-V": 3.5}, {"member": "fluorinated α-Al₂O₃(0001), with 10.2 F per nm²", "note": "[surface] + 2 CH₃OH → [vacancy] + AlF(OCH₃)₂ + 2 HF. It starts from a rebuilt surface, 0.97 eV below the prepared one in r²SCAN+rVV10, in which the Al atom has moved 5.5 Å and has 3 F and 3 O as neighbours. Its own record lists a doubt.", "r²SCAN+rVV10": 5.46, "HSE06-D3(BJ)": 5.24, "rev-vdW-DF2": 4.85, "RPBE": 3.93, "ωB97M-V": 5.27}, {"member": "fluorinated α-Al₂O₃(0001), with 15.3 F per nm²", "note": "[surface] + 2 CH₃OH → [vacancy] + AlF(OCH₃)₂ + 2 HF. Its own record lists a doubt.", "r²SCAN+rVV10": 5.86, "HSE06-D3(BJ)": 5.55, "rev-vdW-DF2": 4.97, "RPBE": 3.52, "ωB97M-V": 5.64}, {"member": "fluorinated β-Ga₂O₃(010), with 11.6 F per nm²", "note": "[surface] + 2 CH₃OH → [vacancy] + GaF(OCH₃)₂ + 2 HF. In r²SCAN+rVV10 the vacancy can heal by 1.2 eV. The whole face can rebuild to a lower form.", "r²SCAN+rVV10": 5.44, "HSE06-D3(BJ)": 4.81, "rev-vdW-DF2": 4.4, "RPBE": 2.78, "ωB97M-V": 5.37}, {"member": "β-PbF₂(111)", "note": "[surface] + 2 CH₃OH → [vacancy] + Pb(OCH₃)₂ + 2 HF. With a first anionic ligand this site rebuilds locally, which in three cases gained only 0.1 to 0.2 eV in r²SCAN+rVV10. The other methods probably differ mostly over that, and not over the exchange. The vacancy rebuilds likewise. The whole face can rebuild to a lower form. Its own record lists a doubt.", "r²SCAN+rVV10": 3.84, "HSE06-D3(BJ)": 4.17, "rev-vdW-DF2": 4.24, "RPBE": 4.04, "ωB97M-V": 3.94}, {"member": "β-ZrF₄(-111)", "note": "[surface] + 2 CH₃OH → [vacancy] + ZrF₂(OCH₃)₂ + 2 HF.", "r²SCAN+rVV10": 3.58, "HSE06-D3(BJ)": 3.15, "rev-vdW-DF2": 2.79, "RPBE": 1.45, "ωB97M-V": 3.53}, {"member": "β-ZrF₄(100)", "note": "[surface] + 2 CH₃OH → [vacancy] + ZrF₂(OCH₃)₂ + 2 HF.", "r²SCAN+rVV10": 4.28, "HSE06-D3(BJ)": 3.83, "rev-vdW-DF2": 3.33, "RPBE": 1.57, "ωB97M-V": 4.28}, {"member": "β-ZrF₄(100) with one added ZrF₄ unit", "note": "[surface] + 2 CH₃OH → [vacancy] + ZrF₂(OCH₃)₂ + 2 HF. It starts from a rebuilt surface, 0.06 eV below the prepared one in r²SCAN+rVV10, in which the Zr atom has 6 F as neighbours. HSE06-D3(BJ), rev-vdW-DF2 and above all RPBE put the prepared surface below the rebuilt one, which shifts their values wherever only one side is rebuilt.", "r²SCAN+rVV10": 2.93, "HSE06-D3(BJ)": 2.27, "rev-vdW-DF2": 1.98, "RPBE": 0.05, "ωB97M-V": 2.9}]}, {"quantity": "the energy of the whole removal from the bulk crystal, in eV", "methods_and_checks": ["A model of a step in thermal atomic layer etching. Materials and reagents are varied systematically, so this pair needn't be a known or workable etch. Each value is the energy of its equation's right side less the left, so a large positive one is a very unfavourable step. What isn't in square brackets is a gas. Each gas is the one written molecule, though some would condense or form dimers, as those of Al and Ga do strongly. Plane-wave PAW DFT, with no zero-point terms. Learned potentials proposed the structures, r²SCAN+rVV10 converged them, and any other method is a single point on those. RPBE has no dispersion term, so can put a state that dispersion binds, as it does a large adsorbed molecule, far too high. This sort missed our check against the temperatures at which chlorosilanes and TiCl₄ begin to etch fluoride powders, which tests only an order. Over 17 cases, the energy of an atom's whole removal from one flat face in r²SCAN+rVV10 put 28 of 38 like pairs (74%) in the measured order, where the mark was 75% and chance gives 50%. Those cases rest on seven slabs, and no other ligand or sort of surface was tested. With two or more ligands on the atom, one search alone can miss a far lower form. "], "members": [{"member": "BaF₂(111)", "note": "[Ba's share of the crystal] + 2 CH₃OH → Ba(OCH₃)₂ + 2 HF. It doesn't depend on the face.", "r²SCAN+rVV10": 5.56, "HSE06-D3(BJ)": 5.47, "rev-vdW-DF2": 5.15, "RPBE": 4.33, "ωB97M-V": 5.65}, {"member": "CaF₂(111)", "note": "[Ca's share of the crystal] + 2 CH₃OH → Ca(OCH₃)₂ + 2 HF. It doesn't depend on the face.", "r²SCAN+rVV10": 5.95, "HSE06-D3(BJ)": 5.84, "rev-vdW-DF2": 5.42, "RPBE": 4.57, "ωB97M-V": 5.91}, {"member": "CdF₂(111)", "note": "[Cd's share of the crystal] + 2 CH₃OH → Cd(OCH₃)₂ + 2 HF. It doesn't depend on the face.", "r²SCAN+rVV10": 4.14, "HSE06-D3(BJ)": 3.76, "rev-vdW-DF2": 3.28, "RPBE": 2.39, "ωB97M-V": 4.11}, {"member": "GaF₃(01-12) at its fivefold site", "note": "[Ga's share of the crystal] + 2 CH₃OH → GaF(OCH₃)₂ + 2 HF. It doesn't depend on the face.", "r²SCAN+rVV10": 3.4, "HSE06-D3(BJ)": 2.99, "rev-vdW-DF2": 2.63, "RPBE": 1.71, "ωB97M-V": 3.22}, {"member": "GaF₃(01-12) at its sixfold site", "note": "[Ga's share of the crystal] + 2 CH₃OH → GaF(OCH₃)₂ + 2 HF. It doesn't depend on the face.", "r²SCAN+rVV10": 3.4, "HSE06-D3(BJ)": 2.99, "rev-vdW-DF2": 2.63, "RPBE": 1.71, "ωB97M-V": 3.22}, {"member": "GaF₃(01-12) with one added GaF₃ unit", "note": "[Ga's share of the crystal] + 2 CH₃OH → GaF(OCH₃)₂ + 2 HF. It doesn't depend on the face.", "r²SCAN+rVV10": 3.4, "HSE06-D3(BJ)": 2.99, "rev-vdW-DF2": 2.63, "RPBE": 1.71, "ωB97M-V": 3.22}, {"member": "HfF₄(-111)", "note": "[Hf's share of the crystal] + 2 CH₃OH → HfF₂(OCH₃)₂ + 2 HF. It doesn't depend on the face.", "r²SCAN+rVV10": 3.53, "HSE06-D3(BJ)": 3.1, "rev-vdW-DF2": 2.73, "RPBE": 1.4, "ωB97M-V": 3.52}, {"member": "HfF₄(100)", "note": "[Hf's share of the crystal] + 2 CH₃OH → HfF₂(OCH₃)₂ + 2 HF. It doesn't depend on the face.", "r²SCAN+rVV10": 3.53, "HSE06-D3(BJ)": 3.1, "rev-vdW-DF2": 2.73, "RPBE": 1.4, "ωB97M-V": 3.52}, {"member": "HfF₄(100) with one added HfF₄ unit", "note": "[Hf's share of the crystal] + 2 CH₃OH → HfF₂(OCH₃)₂ + 2 HF. It doesn't depend on the face.", "r²SCAN+rVV10": 3.53, "HSE06-D3(BJ)": 3.1, "rev-vdW-DF2": 2.73, "RPBE": 1.4, "ωB97M-V": 3.52}, {"member": "InF₃(01-12)", "note": "[In's share of the crystal] + 2 CH₃OH → InF(OCH₃)₂ + 2 HF. It doesn't depend on the face.", "r²SCAN+rVV10": 4.28, "HSE06-D3(BJ)": 3.92, "rev-vdW-DF2": 3.46, "RPBE": 2.64, "ωB97M-V": 4.15}, {"member": "LaF₃(0001)", "note": "[La's share of the crystal] + 2 CH₃OH → LaF(OCH₃)₂ + 2 HF. It doesn't depend on the face.", "r²SCAN+rVV10": 5.87, "HSE06-D3(BJ)": 5.62, "rev-vdW-DF2": 5.16, "RPBE": 3.72, "ωB97M-V": 6.02}, {"member": "MgF₂(110)", "note": "[Mg's share of the crystal] + 2 CH₃OH → Mg(OCH₃)₂ + 2 HF. It doesn't depend on the face.", "r²SCAN+rVV10": 5.72, "HSE06-D3(BJ)": 5.54, "rev-vdW-DF2": 5.17, "RPBE": 4.48, "ωB97M-V": 5.51}, {"member": "NiF₂(110)", "note": "[Ni's share of the crystal] + 2 CH₃OH → Ni(OCH₃)₂ + 2 HF. It doesn't depend on the face.", "r²SCAN+rVV10": 3.8, "HSE06-D3(BJ)": 3.6, "rev-vdW-DF2": 2.42, "RPBE": 1.71, "ωB97M-V": 3.99}, {"member": "ScF₃(100) at its fivefold site", "note": "[Sc's share of the crystal] + 2 CH₃OH → ScF(OCH₃)₂ + 2 HF. It doesn't depend on the face. Its own record lists a doubt.", "r²SCAN+rVV10": 4.8, "HSE06-D3(BJ)": 4.66, "rev-vdW-DF2": 4.25, "RPBE": 3.58, "ωB97M-V": 4.8}, {"member": "ScF₃(100) at its sixfold site", "note": "[Sc's share of the crystal] + 2 CH₃OH → ScF(OCH₃)₂ + 2 HF. It doesn't depend on the face. Its own record lists a doubt.", "r²SCAN+rVV10": 4.8, "HSE06-D3(BJ)": 4.66, "rev-vdW-DF2": 4.25, "RPBE": 3.58, "ωB97M-V": 4.8}, {"member": "SnF₄(001)", "note": "[Sn's share of the crystal] + 2 CH₃OH → SnF₂(OCH₃)₂ + 2 HF. It doesn't depend on the face.", "r²SCAN+rVV10": 2.63, "HSE06-D3(BJ)": 2.18, "rev-vdW-DF2": 1.88, "RPBE": 0.87, "ωB97M-V": 2.43}, {"member": "SrF₂(111)", "note": "[Sr's share of the crystal] + 2 CH₃OH → Sr(OCH₃)₂ + 2 HF. It doesn't depend on the face.", "r²SCAN+rVV10": 6.06, "HSE06-D3(BJ)": 5.94, "rev-vdW-DF2": 5.58, "RPBE": 4.75, "ωB97M-V": 6.04}, {"member": "YF₃(010)", "note": "[Y's share of the crystal] + 2 CH₃OH → YF(OCH₃)₂ + 2 HF. It doesn't depend on the face.", "r²SCAN+rVV10": 5.97, "HSE06-D3(BJ)": 5.57, "rev-vdW-DF2": 5.22, "RPBE": 3.83, "ωB97M-V": 5.94}, {"member": "ZnF₂(110)", "note": "[Zn's share of the crystal] + 2 CH₃OH → Zn(OCH₃)₂ + 2 HF. It doesn't depend on the face.", "r²SCAN+rVV10": 3.63, "HSE06-D3(BJ)": 3.35, "rev-vdW-DF2": 2.88, "RPBE": 2.1, "ωB97M-V": 3.55}, {"member": "ZnF₂(110) with one added ZnF₂ unit", "note": "[Zn's share of the crystal] + 2 CH₃OH → Zn(OCH₃)₂ + 2 HF. It doesn't depend on the face.", "r²SCAN+rVV10": 3.63, "HSE06-D3(BJ)": 3.35, "rev-vdW-DF2": 2.88, "RPBE": 2.1, "ωB97M-V": 3.55}, {"member": "β-PbF₂(111)", "note": "[Pb's share of the crystal] + 2 CH₃OH → Pb(OCH₃)₂ + 2 HF. It doesn't depend on the face. Its own record lists a doubt.", "r²SCAN+rVV10": 3.57, "HSE06-D3(BJ)": 3.43, "rev-vdW-DF2": 3.22, "RPBE": 2.51, "ωB97M-V": 3.56}, {"member": "β-ZrF₄(-111)", "note": "[Zr's share of the crystal] + 2 CH₃OH → ZrF₂(OCH₃)₂ + 2 HF. It doesn't depend on the face.", "r²SCAN+rVV10": 3.43, "HSE06-D3(BJ)": 3.02, "rev-vdW-DF2": 2.66, "RPBE": 1.3, "ωB97M-V": 3.41}, {"member": "β-ZrF₄(100)", "note": "[Zr's share of the crystal] + 2 CH₃OH → ZrF₂(OCH₃)₂ + 2 HF. It doesn't depend on the face.", "r²SCAN+rVV10": 3.43, "HSE06-D3(BJ)": 3.02, "rev-vdW-DF2": 2.66, "RPBE": 1.3, "ωB97M-V": 3.41}, {"member": "β-ZrF₄(100) with one added ZrF₄ unit", "note": "[Zr's share of the crystal] + 2 CH₃OH → ZrF₂(OCH₃)₂ + 2 HF. It doesn't depend on the face.", "r²SCAN+rVV10": 3.43, "HSE06-D3(BJ)": 3.02, "rev-vdW-DF2": 2.66, "RPBE": 1.3, "ωB97M-V": 3.41}], "agreement": {"margin": 0.03, "all methods but RPBE": {"on_each_member's_sign": {"agree": 24, "disagree": 0}, "on_each_pair's_order": {"agree": 228, "disagree": 17, "too_close_to_tell": 31}}, "all methods": {"on_each_member's_sign": {"agree": 24, "disagree": 0}, "on_each_pair's_order": {"agree": 217, "disagree": 40, "too_close_to_tell": 19}}, "HSE06-D3(BJ) against r²SCAN+rVV10": {"on_each_member's_sign": {"agree": 24, "disagree": 0}, "on_each_pair's_order": {"agree": 251, "disagree": 3, "too_close_to_tell": 22}, "mean_difference": -0.303, "mean_absolute_difference_as_percent_of_the_mean_size": 7.2, "mean_absolute_difference_in_changes_between_members_as_percent_of_their_mean_size": 12.5}, "rev-vdW-DF2 against r²SCAN+rVV10": {"on_each_member's_sign": {"agree": 24, "disagree": 0}, "on_each_pair's_order": {"agree": 238, "disagree": 14, "too_close_to_tell": 24}, "mean_difference": -0.717, "mean_absolute_difference_as_percent_of_the_mean_size": 17.0, "mean_absolute_difference_in_changes_between_members_as_percent_of_their_mean_size": 17.0}, "ωB97M-V against r²SCAN+rVV10": {"on_each_member's_sign": {"agree": 24, "disagree": 0}, "on_each_pair's_order": {"agree": 243, "disagree": 3, "too_close_to_tell": 30}, "mean_difference": -0.0429, "mean_absolute_difference_as_percent_of_the_mean_size": 1.9, "mean_absolute_difference_in_changes_between_members_as_percent_of_their_mean_size": 9.6}, "RPBE against r²SCAN+rVV10": {"on_each_member's_sign": {"agree": 24, "disagree": 0}, "on_each_pair's_order": {"agree": 233, "disagree": 19, "too_close_to_tell": 24}, "mean_difference": -1.71, "mean_absolute_difference_as_percent_of_the_mean_size": 40.5, "mean_absolute_difference_in_changes_between_members_as_percent_of_their_mean_size": 37.2}}}, {"quantity": "the energy of the whole removal from this site by that reagent, in eV", "methods_and_checks": ["A model of a step in thermal atomic layer etching. Materials and reagents are varied systematically, so this pair needn't be a known or workable etch. Each value is the energy of its equation's right side less the left, so a large positive one is a very unfavourable step. What isn't in square brackets is a gas. Each gas is the one written molecule, though some would condense or form dimers, as those of Al and Ga do strongly. Plane-wave PAW DFT, with no zero-point terms. Learned potentials proposed the structures, r²SCAN+rVV10 converged them, and any other method is a single point on those. RPBE has no dispersion term, so can put a state that dispersion binds, as it does a large adsorbed molecule, far too high. This sort missed our check against the temperatures at which chlorosilanes and TiCl₄ begin to etch fluoride powders, which tests only an order. Over 17 cases, the energy of an atom's whole removal from one flat face in r²SCAN+rVV10 put 28 of 38 like pairs (74%) in the measured order, where the mark was 75% and chance gives 50%. Those cases rest on seven slabs, and no other ligand or sort of surface was tested. With two or more ligands on the atom, one search alone can miss a far lower form. "], "members": [{"member": "BaF₂(111)", "note": "[surface] + 2 Si(CH₃)₃(OCH₃) → [vacancy] + Ba(OCH₃)₂ + 2 SiF(CH₃)₃.", "r²SCAN+rVV10": 6.42, "HSE06-D3(BJ)": 6.3, "rev-vdW-DF2": 5.96, "RPBE": 4.61, "ωB97M-V": 6.66}, {"member": "CaF₂(111)", "note": "[surface] + 2 Si(CH₃)₃(OCH₃) → [vacancy] + Ca(OCH₃)₂ + 2 SiF(CH₃)₃.", "r²SCAN+rVV10": 6.79, "HSE06-D3(BJ)": 6.71, "rev-vdW-DF2": 6.21, "RPBE": 4.89, "ωB97M-V": 6.94}, {"member": "CdF₂(111)", "note": "[surface] + 2 Si(CH₃)₃(OCH₃) → [vacancy] + Cd(OCH₃)₂ + 2 SiF(CH₃)₃.", "r²SCAN+rVV10": 4.52, "HSE06-D3(BJ)": 4.01, "rev-vdW-DF2": 3.52, "RPBE": 2.07, "ωB97M-V": 4.59}, {"member": "GaF₃(01-12) at its fivefold site", "note": "[surface] + 2 Si(CH₃)₃(OCH₃) → [vacancy] + GaF(OCH₃)₂ + 2 SiF(CH₃)₃. In r²SCAN+rVV10 the vacancy can heal by 1.1 eV.", "r²SCAN+rVV10": 4.13, "HSE06-D3(BJ)": 3.67, "rev-vdW-DF2": 3.14, "RPBE": 1.62, "ωB97M-V": 3.98}, {"member": "GaF₃(01-12) at its sixfold site", "note": "[surface] + 2 Si(CH₃)₃(OCH₃) → [vacancy] + GaF(OCH₃)₂ + 2 SiF(CH₃)₃. In r²SCAN+rVV10 the vacancy can heal by 1.0 eV.", "r²SCAN+rVV10": 4.04, "HSE06-D3(BJ)": 3.55, "rev-vdW-DF2": 3.03, "RPBE": 1.4, "ωB97M-V": 3.82}, {"member": "GaF₃(01-12) with one added GaF₃ unit", "note": "[surface] + 2 Si(CH₃)₃(OCH₃) → [vacancy] + GaF(OCH₃)₂ + 2 SiF(CH₃)₃.", "r²SCAN+rVV10": 2.38, "HSE06-D3(BJ)": 1.93, "rev-vdW-DF2": 1.57, "RPBE": 0.29, "ωB97M-V": 2.24}, {"member": "HfF₄(-111)", "note": "[surface] + 2 Si(CH₃)₃(OCH₃) → [vacancy] + HfF₂(OCH₃)₂ + 2 SiF(CH₃)₃. This slab ends otherwise than ZrF₄'s of the same face, with two terminal F on the site for one, so their difference isn't the element's.", "r²SCAN+rVV10": 2.67, "HSE06-D3(BJ)": 2.49, "rev-vdW-DF2": 2.09, "RPBE": 0.84, "ωB97M-V": 2.67}, {"member": "HfF₄(100)", "note": "[surface] + 2 Si(CH₃)₃(OCH₃) → [vacancy] + HfF₂(OCH₃)₂ + 2 SiF(CH₃)₃.", "r²SCAN+rVV10": 3.36, "HSE06-D3(BJ)": 2.92, "rev-vdW-DF2": 2.44, "RPBE": 0.49, "ωB97M-V": 3.4}, {"member": "HfF₄(100) with one added HfF₄ unit", "note": "[surface] + 2 Si(CH₃)₃(OCH₃) → [vacancy] + HfF₂(OCH₃)₂ + 2 SiF(CH₃)₃. It starts from a rebuilt surface, 0.09 eV below the prepared one in r²SCAN+rVV10, in which the Hf atom has 6 F as neighbours. HSE06-D3(BJ), rev-vdW-DF2 and above all RPBE put the prepared surface below the rebuilt one, which shifts their values wherever only one side is rebuilt.", "r²SCAN+rVV10": 1.92, "HSE06-D3(BJ)": 1.3, "ωB97M-V": 1.99}, {"member": "InF₃(01-12)", "note": "[surface] + 2 Si(CH₃)₃(OCH₃) → [vacancy] + InF(OCH₃)₂ + 2 SiF(CH₃)₃.", "r²SCAN+rVV10": 4.38, "HSE06-D3(BJ)": 3.99, "rev-vdW-DF2": 3.37, "RPBE": 1.96, "ωB97M-V": 4.29}, {"member": "LaF₃(0001)", "note": "[surface] + 2 Si(CH₃)₃(OCH₃) → [vacancy] + LaF(OCH₃)₂ + 2 SiF(CH₃)₃.", "r²SCAN+rVV10": 6.51, "HSE06-D3(BJ)": 6.08, "rev-vdW-DF2": 5.55, "RPBE": 3.15, "ωB97M-V": 6.76}, {"member": "MgF₂(110)", "note": "[surface] + 2 Si(CH₃)₃(OCH₃) → [vacancy] + Mg(OCH₃)₂ + 2 SiF(CH₃)₃. In r²SCAN+rVV10 the vacancy can heal by 1.0 eV.", "r²SCAN+rVV10": 6.46, "HSE06-D3(BJ)": 6.24, "rev-vdW-DF2": 5.77, "RPBE": 4.58, "ωB97M-V": 6.26}, {"member": "NiF₂(110)", "note": "[surface] + 2 Si(CH₃)₃(OCH₃) → [vacancy] + Ni(OCH₃)₂ + 2 SiF(CH₃)₃. In r²SCAN+rVV10 the vacancy can heal by 0.9 eV. HSE06-D3(BJ) is less sure here.", "r²SCAN+rVV10": 4.67, "HSE06-D3(BJ)": 4.4, "rev-vdW-DF2": 2.93, "RPBE": 1.57, "ωB97M-V": 4.95}, {"member": "ScF₃(100) at its fivefold site", "note": "[surface] + 2 Si(CH₃)₃(OCH₃) → [vacancy] + ScF(OCH₃)₂ + 2 SiF(CH₃)₃. In r²SCAN+rVV10 the vacancy can heal by 0.5 eV. Its own record lists a doubt.", "r²SCAN+rVV10": 4.98, "HSE06-D3(BJ)": 5.48, "rev-vdW-DF2": 4.75, "RPBE": 4.44, "ωB97M-V": 5.07}, {"member": "ScF₃(100) at its sixfold site", "note": "[surface] + 2 Si(CH₃)₃(OCH₃) → [vacancy] + ScF(OCH₃)₂ + 2 SiF(CH₃)₃. Its own record lists a doubt.", "r²SCAN+rVV10": 4.52, "HSE06-D3(BJ)": 5.02, "rev-vdW-DF2": 4.32, "RPBE": 4.06, "ωB97M-V": 4.57}, {"member": "SnF₄(001)", "note": "[surface] + 2 Si(CH₃)₃(OCH₃) → [vacancy] + SnF₂(OCH₃)₂ + 2 SiF(CH₃)₃.", "r²SCAN+rVV10": 3.97, "HSE06-D3(BJ)": 3.46, "rev-vdW-DF2": 2.68, "RPBE": 0.81, "ωB97M-V": 3.73}, {"member": "SrF₂(111)", "note": "[surface] + 2 Si(CH₃)₃(OCH₃) → [vacancy] + Sr(OCH₃)₂ + 2 SiF(CH₃)₃.", "r²SCAN+rVV10": 7.12, "HSE06-D3(BJ)": 6.99, "rev-vdW-DF2": 6.6, "RPBE": 5.28, "ωB97M-V": 7.25}, {"member": "YF₃(010)", "note": "[surface] + 2 Si(CH₃)₃(OCH₃) → [vacancy] + YF(OCH₃)₂ + 2 SiF(CH₃)₃.", "r²SCAN+rVV10": 6.63, "HSE06-D3(BJ)": 6.03, "rev-vdW-DF2": 5.7, "RPBE": 3.49, "ωB97M-V": 6.75}, {"member": "ZnF₂(110)", "note": "[surface] + 2 Si(CH₃)₃(OCH₃) → [vacancy] + Zn(OCH₃)₂ + 2 SiF(CH₃)₃. In r²SCAN+rVV10 the vacancy can heal by 0.7 eV.", "r²SCAN+rVV10": 3.71, "HSE06-D3(BJ)": 3.34, "rev-vdW-DF2": 2.8, "RPBE": 1.43, "ωB97M-V": 3.64}, {"member": "ZnF₂(110) with one added ZnF₂ unit", "note": "[surface] + 2 Si(CH₃)₃(OCH₃) → [vacancy] + Zn(OCH₃)₂ + 2 SiF(CH₃)₃.", "r²SCAN+rVV10": 2.24, "HSE06-D3(BJ)": 1.91, "rev-vdW-DF2": 1.49, "RPBE": 0.32, "ωB97M-V": 2.19}, {"member": "amorphous AlOF", "note": "[surface] + 2 Si(CH₃)₃(OCH₃) → [vacancy] + AlF(OCH₃)₂ + 2 SiF(CH₃)₃. It starts from a rebuilt surface, 0.21 eV below the prepared one in r²SCAN+rVV10, in which the Al atom has 4 F and 2 O as neighbours. An O and an F have also traded sites about 5 Å from that atom, which gives 0.05 eV of that gain. Around the vacancy, 1 of the surface's own O has changed site. That state's energy includes this, on which the methods can differ much. In r²SCAN+rVV10 the vacancy can heal by 0.8 eV. Its own record lists a doubt.", "r²SCAN+rVV10": 5.48, "HSE06-D3(BJ)": 5.17, "rev-vdW-DF2": 4.54, "RPBE": 2.64, "ωB97M-V": 5.35}, {"member": "amorphous Al₂O₃ with 7.2 F per nm²", "note": "[surface] + 2 Si(CH₃)₃(OCH₃) → [vacancy] + AlF(OCH₃)₂ + 2 SiF(CH₃)₃. The whole face can rebuild to a lower form. Its own record lists a doubt.", "r²SCAN+rVV10": 3.24, "HSE06-D3(BJ)": 3.15, "rev-vdW-DF2": 2.71, "RPBE": 1.59, "ωB97M-V": 3.09}, {"member": "amorphous HfF₄", "note": "[surface] + 2 Si(CH₃)₃(OCH₃) → [vacancy] + HfF₂(OCH₃)₂ + 2 SiF(CH₃)₃. Its own record lists a doubt.", "r²SCAN+rVV10": 2.71, "HSE06-D3(BJ)": 2.42, "rev-vdW-DF2": 1.97, "ωB97M-V": 2.77}, {"member": "amorphous HfO₂ with 6.7 F per nm²", "note": "[surface] + 2 Si(CH₃)₃(OCH₃) → [vacancy] + HfF₂(OCH₃)₂ + 2 SiF(CH₃)₃. It starts from a rebuilt surface, 0.21 eV below the prepared one in r²SCAN+rVV10, in which the Hf atom has 5 F and 1 O as neighbours. An O and an F beside that atom have traded sites. Around the vacancy, 1 of the surface's own O has changed site. That state's energy includes this, on which the methods can differ much. The whole face can rebuild to a lower form. Its own record lists a doubt.", "r²SCAN+rVV10": 4.24, "HSE06-D3(BJ)": 3.96, "rev-vdW-DF2": 3.38, "RPBE": 1.65, "ωB97M-V": 4.38}, {"member": "amorphous ZrF₄", "note": "[surface] + 2 Si(CH₃)₃(OCH₃) → [vacancy] + ZrF₂(OCH₃)₂ + 2 SiF(CH₃)₃. Its own record lists a doubt.", "r²SCAN+rVV10": 2.72, "HSE06-D3(BJ)": 2.45, "rev-vdW-DF2": 2.15, "ωB97M-V": 2.73}, {"member": "fluorinated bixbyite In₂O₃(111), with 3.4 F per nm²", "note": "[surface] + 2 Si(CH₃)₃(OCH₃) → [vacancy] + InF(OCH₃)₂ + 2 SiF(CH₃)₃.", "r²SCAN+rVV10": 6.17, "HSE06-D3(BJ)": 5.75, "rev-vdW-DF2": 5.06, "RPBE": 3.34, "ωB97M-V": 6.29}, {"member": "fluorinated bixbyite Y₂O₃(111), with 3.1 F per nm²", "note": "[surface] + 2 Si(CH₃)₃(OCH₃) → [vacancy] + YF(OCH₃)₂ + 2 SiF(CH₃)₃.", "r²SCAN+rVV10": 8.63, "HSE06-D3(BJ)": 8.37, "rev-vdW-DF2": 7.76, "RPBE": 5.82, "ωB97M-V": 8.93}, {"member": "fluorinated monoclinic HfO₂(-111), with 18.3 F per nm²", "note": "[surface] + 2 Si(CH₃)₃(OCH₃) → [vacancy] + HfF₂(OCH₃)₂ + 2 SiF(CH₃)₃. It starts from a rebuilt surface, 1.19 eV below the prepared one in r²SCAN+rVV10, in which the Hf atom has already come out onto the surface, 6.3 Å from its site, and has 6 F as neighbours. An O and an F have also traded sites 8 Å from that atom, which gives 0.2 eV of that gain. The whole face can rebuild to a lower form. Its own record lists a doubt.", "r²SCAN+rVV10": 2.49, "HSE06-D3(BJ)": 2.28, "rev-vdW-DF2": 1.93, "RPBE": 0.71, "ωB97M-V": 2.58}, {"member": "fluorinated monoclinic ZrO₂(-111), with 18.0 F per nm²", "note": "[surface] + 2 Si(CH₃)₃(OCH₃) → [vacancy] + ZrF₂(OCH₃)₂ + 2 SiF(CH₃)₃. It starts from a rebuilt surface, 0.85 eV below the prepared one in r²SCAN+rVV10, in which the Zr atom has already come out onto the surface, 6.4 Å from its site, and has 6 F as neighbours. An O and an F have also traded sites 8 Å from that atom, which gives 0.2 eV of that gain. The whole face can rebuild to a lower form. Its own record lists a doubt.", "r²SCAN+rVV10": 2.4, "HSE06-D3(BJ)": 2.18, "rev-vdW-DF2": 1.86, "RPBE": 0.58, "ωB97M-V": 2.46}, {"member": "fluorinated rutile SnO₂(110), with 9.3 F per nm²", "note": "[surface] + 2 Si(CH₃)₃(OCH₃) → [vacancy] + SnF₂(OCH₃)₂ + 2 SiF(CH₃)₃. RPBE and rev-vdW-DF2 are less sure here. Its own record lists a doubt.", "r²SCAN+rVV10": 5.36, "HSE06-D3(BJ)": 5.16, "rev-vdW-DF2": 4.1, "RPBE": 2.02, "ωB97M-V": 5.42}, {"member": "fluorinated wurtzite ZnO(10-10), with 11.9 F per nm²", "note": "[surface] + 2 Si(CH₃)₃(OCH₃) → [vacancy] + Zn(OCH₃)₂ + 2 SiF(CH₃)₃. Around the vacancy, 1 of the surface's own O has changed site. That state's energy includes this, on which the methods can differ much. The whole face can rebuild to a lower form.", "r²SCAN+rVV10": 2.44, "HSE06-D3(BJ)": 2.35, "rev-vdW-DF2": 1.92, "ωB97M-V": 2.47}, {"member": "fluorinated α-Al₂O₃(0001), with 10.2 F per nm²", "note": "[surface] + 2 Si(CH₃)₃(OCH₃) → [vacancy] + AlF(OCH₃)₂ + 2 SiF(CH₃)₃. It starts from a rebuilt surface, 0.97 eV below the prepared one in r²SCAN+rVV10, in which the Al atom has moved 5.5 Å and has 3 F and 3 O as neighbours. Its own record lists a doubt.", "r²SCAN+rVV10": 4.37, "HSE06-D3(BJ)": 4.22, "rev-vdW-DF2": 3.84, "RPBE": 2.7, "ωB97M-V": 4.24}, {"member": "fluorinated α-Al₂O₃(0001), with 15.3 F per nm²", "note": "[surface] + 2 Si(CH₃)₃(OCH₃) → [vacancy] + AlF(OCH₃)₂ + 2 SiF(CH₃)₃. Its own record lists a doubt.", "r²SCAN+rVV10": 4.77, "HSE06-D3(BJ)": 4.54, "rev-vdW-DF2": 3.96, "RPBE": 2.29, "ωB97M-V": 4.6}, {"member": "fluorinated β-Ga₂O₃(010), with 11.6 F per nm²", "note": "[surface] + 2 Si(CH₃)₃(OCH₃) → [vacancy] + GaF(OCH₃)₂ + 2 SiF(CH₃)₃. In r²SCAN+rVV10 the vacancy can heal by 1.2 eV. The whole face can rebuild to a lower form.", "r²SCAN+rVV10": 4.35, "HSE06-D3(BJ)": 3.79, "rev-vdW-DF2": 3.39, "RPBE": 1.55, "ωB97M-V": 4.34}, {"member": "β-PbF₂(111)", "note": "[surface] + 2 Si(CH₃)₃(OCH₃) → [vacancy] + Pb(OCH₃)₂ + 2 SiF(CH₃)₃. With a first anionic ligand this site rebuilds locally, which in three cases gained only 0.1 to 0.2 eV in r²SCAN+rVV10. The other methods probably differ mostly over that, and not over the exchange. The vacancy rebuilds likewise. The whole face can rebuild to a lower form. Its own record lists a doubt.", "r²SCAN+rVV10": 2.74, "HSE06-D3(BJ)": 3.15, "rev-vdW-DF2": 3.24, "RPBE": 2.81, "ωB97M-V": 2.9}, {"member": "β-ZrF₄(-111)", "note": "[surface] + 2 Si(CH₃)₃(OCH₃) → [vacancy] + ZrF₂(OCH₃)₂ + 2 SiF(CH₃)₃.", "r²SCAN+rVV10": 2.49, "HSE06-D3(BJ)": 2.13, "rev-vdW-DF2": 1.79, "RPBE": 0.22, "ωB97M-V": 2.5}, {"member": "β-ZrF₄(100)", "note": "[surface] + 2 Si(CH₃)₃(OCH₃) → [vacancy] + ZrF₂(OCH₃)₂ + 2 SiF(CH₃)₃.", "r²SCAN+rVV10": 3.19, "HSE06-D3(BJ)": 2.81, "rev-vdW-DF2": 2.33, "RPBE": 0.34, "ωB97M-V": 3.24}, {"member": "β-ZrF₄(100) with one added ZrF₄ unit", "note": "[surface] + 2 Si(CH₃)₃(OCH₃) → [vacancy] + ZrF₂(OCH₃)₂ + 2 SiF(CH₃)₃. It starts from a rebuilt surface, 0.06 eV below the prepared one in r²SCAN+rVV10, in which the Zr atom has 6 F as neighbours. HSE06-D3(BJ), rev-vdW-DF2 and above all RPBE put the prepared surface below the rebuilt one, which shifts their values wherever only one side is rebuilt.", "r²SCAN+rVV10": 1.84, "HSE06-D3(BJ)": 1.25, "ωB97M-V": 1.87}]}]}